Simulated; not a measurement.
{"material": "Ag in Cu at 450 K", "family": "solutes at the grain boundaries of a chip's metals", "design": {"metal": "Cu", "solute": "Ag", "kelvin": 450}, "subject": "A solute's segregation to high-angle grain boundaries of a metal", "method": "The DFT code: r²SCAN with PAW at 420 eV and Gaussian smearing of 0.2 eV, extrapolated to none, with spin where the host is Ni, and a starting spin on solutes that may keep one. One solute lies in a cube of 108 atoms, or at one of three high-angle boundaries in a periodic bicrystal of 88 to 100. The learned potential PET-OMat (or PET-MAD, for O and F in Ni) picks up to four sites at each, and DFT relaxes them. The boundaries' widths, the harmonic vibrations and the thermal expansion come from such a potential. White and Coghlan's isotherm combines the sites. Each energy is corrected, from DFT's stress, for the strain that the cell would release if the grain could swell or the boundary widen. The boundary's stiffness is the potential's.", "check_against_measurements": {"summary": "Fourteen pairs, eleven in Cu or Ni and one each in Al, Pt and Nb, were compared with tracer diffusion, Auger spectra, microanalysis and boundary energies (among them Divinski and co-workers' on Ag, Bi, Ge and Ni in Cu), whose methods can differ by 0.3 eV, and by 0.9 for Fe in Cu. The change between two solutes, which was tested only in Cu and Ni, was 0.28 eV off, against 0.46 for predicting no change (in Cu alone, 0.27 against 0.34), with 17 of 18 large changes in the right direction, and our values were on average 0.2 eV too strong, and up to 0.5, or 0.7 for Co in Nb, a metal that isn't offered because one of our boundaries in it is unsound. The measured values were about 0.6 of ours, so the error grows with the strength, and none stronger than −1.1 eV was checked outside Fe. In Fe, which isn't offered, ten pairs did worse than predicting no change (0.55 against 0.35). Six more pairs, whose measurements are probably only bounds, came out 0.2 to 0.7 eV stronger than those, and nothing checks a solute in Ag, the deepest site or the added volume. The clean boundaries' energies, which the reports print, failed a check against hot metals (0.92 J/m² in Cu, against 0.63).", "properties": {"free energy of segregation to the boundaries": {"bar": "missed, with an error in a change of 0.28 eV on the fourteen pairs that we picked after seeing the measurements and before calculating, which is just at the bar and beats the 0.46 of predicting no change, and of 0.47 eV, with 12 of 18 large changes in the right direction, under the rules as first written, where predicting no change gives 0.39", "least_change_taken_as_resolved": "0.55 eV"}}, "failed": {"a clean boundary's energy": "an error in a change of 0.60 in the logarithm, against a bar of 0.30 and 0.50 for predicting no change"}}, "limits": "Three ordered boundaries stand for a polycrystal's. The sites fill independently, so solutes neither attract nor repel one another, beyond their own images 7 to 10 Å away. Whether the solute would dissolve or precipitate isn't tested. A site is set aside if the boundary rebuilds around it and stays so without the solute. In the small cell one grain can slide about 1 Å towards a solute. Such sites are kept, and their number is rough. A solute with no preference comes out near −0.05 eV, since the sites that are counted can make several monolayers. A solute with spin starts from one state in each cell, and no lower one is sought. In test cells of non-magnetic metals, of which only Cu's had a grain boundary, other starts lowered none by more than 0.13 eV, except Co in Au (0.7 eV).", "values": [{"property": "volume that one dissolved atom adds", "value": 6.206, "unit": "Å³"}, {"property": "free energy of segregation to the boundaries", "value": -0.385, "unit": "eV"}, {"property": "segregation energy at the deepest site that was calculated", "value": -0.613, "unit": "eV"}], "free_energy_of_segregation_eV_by_kelvin": {"400": -0.391, "500": -0.379, "600": -0.368, "700": -0.359, "800": -0.351, "900": -0.344}, "report": "Cu is fcc here, with a = 3.577 Å and a bulk modulus of 163 GPa.\nIn the grain, Ag (in place of one Cu, 12 neighbours at 2.59 Å and the next at 3.58) changes the volume by +6.21 Å³, or +54% of one Cu atom's. The learned potential PET-OMat relaxed that cell, and r²SCAN's forces on it were too small to ask for a further step.\nThe energy to move one Ag from the grain to each site, without vibrations, so that a negative one attracts it. The learned potential PET-OMat picked and first relaxed these sites, and r²SCAN in the DFT code relaxed them further wherever its forces asked for that. A site's number names a place in that clean boundary, and is the same for every solute in this metal. Its count can take in other sites that are nearly alike.\n  Σ5(210) tilt, clean 1.04 J/m² at 0 K:\n    -0.61 eV, counted as 7.0 sites/nm² (in place of one Cu, 0.0 Å from site 3, 12 neighbours at 2.67–2.73 Å and the next at 3.55)\n    -0.38 eV, counted as 14.0 sites/nm² (in place of one Cu, 0.3 Å from site 2, 15 neighbours at 2.53–3.32 Å and the next at 3.59)\n    -0.10 eV, counted as 14.0 sites/nm² (in place of one Cu, 0.2 Å from site 1, with like sites only 2.27 Å apart, 10 neighbours at 2.36–2.76 Å and the next at 3.44)\n  Σ9(221) tilt, clean 0.86 J/m² at 0 K:\n    -0.25 eV, counted as 10.4 sites/nm² (in place of one Cu, 0.2 Å from site 3, with like sites only 2.53 Å apart, 11 neighbours at 2.44–2.85 Å and the next at 3.34)\n    -0.23 eV, counted as 10.4 sites/nm² (in place of one Cu, 0.1 Å from site 6, with like sites only 2.53 Å apart, 12 neighbours at 2.55–2.85 Å and the next at 3.25)\n    -0.09 eV, counted as 10.4 sites/nm² (in place of one Cu, 0.1 Å from site 8, with like sites only 2.53 Å apart, 11 neighbours at 2.53–2.68 Å and the next at 3.43)\n    Sites set aside, since the metal stayed rebuilt in the potential once the solute was gone: 1.\n  Σ5(100) twist, clean 0.87 J/m² at 0 K:\n    -0.52 eV, counted as 6.3 sites/nm² (in place of one Cu, with the grains slid, 12 neighbours at 2.65–2.69 Å and the next at 3.50)\n    -0.05 eV, counted as 25.0 sites/nm² (in place of one Cu, 0.1 Å from site 3, with like sites only 2.49 Å apart, 12 neighbours at 2.54–2.67 Å and the next at 3.48)\n    +0.01 eV, counted as 6.3 sites/nm² (in place of one Cu, 0.0 Å from site 4, 12 neighbours at 2.58–2.62 Å and the next at 3.50)\n    Sites set aside, since the metal stayed rebuilt in the potential once the solute was gone: 1.\nTo the three boundaries together, at 450 K and a quarter of a monolayer, the free energy of segregation is -0.39 eV. It would be -0.42 without the vibrations and thermal expansion, which are the learned potential's, on the structures that it relaxed.", "cells": [{"cell": "clean grain", "dft_version": "0.2.0", "k_mesh": [6, 6, 6], "energy_eV": -716173.368090774, "stress_GPa": [[-0.0239, 0.0, -0.0], [0.0, -0.0239, -0.0], [-0.0, -0.0, -0.0239]], "total_site_moment_bohr_magnetons": 0.0, "start_made_by": "the ideal lattice", "start_angstrom": {"symbols": ["Cu", "Cu", "Cu", "Cu", "Cu", "Cu", "Cu", "Cu", "Cu", "Cu", "Cu", "Cu", "Cu", "Cu", "Cu", "Cu", "Cu", "Cu", "Cu", "Cu", "Cu", "Cu", "Cu", "Cu", "Cu", "Cu", "Cu", "Cu", "Cu", "Cu", "Cu", "Cu", "Cu", "Cu", "Cu", "Cu", "Cu", "Cu", "Cu", "Cu", "Cu", "Cu", "Cu", "Cu", "Cu", "Cu", "Cu", "Cu", "Cu", "Cu", "Cu", "Cu", "Cu", "Cu", "Cu", "Cu", "Cu", "Cu", "Cu", "Cu", "Cu", "Cu", "Cu", "Cu", "Cu", "Cu", "Cu", "Cu", "Cu", "Cu", "Cu", "Cu", "Cu", "Cu", "Cu", "Cu", "Cu", "Cu", "Cu", "Cu", "Cu", "Cu", "Cu", "Cu", "Cu", "Cu", "Cu", "Cu", "Cu", "Cu", "Cu", "Cu", "Cu", "Cu", "Cu", "Cu", "Cu", "Cu", "Cu", "Cu", "Cu", "Cu", "Cu", "Cu", "Cu", "Cu", "Cu", "Cu"], "cell": [[10.7304, 0.0, 0.0], [0.0, 10.7304, 0.0], [0.0, 0.0, 10.7304]], "positions": [[0.0, 0.0, 0.0], [0.0, 1.7884, 1.7884], [1.7884, 0.0, 1.7884], [1.7884, 1.7884, 0.0], [0.0, 0.0, 3.5768], [0.0, 1.7884, 5.3652], [1.7884, 0.0, 5.3652], [1.7884, 1.7884, 3.5768], [0.0, 0.0, 7.1536], [0.0, 1.7884, 8.942], [1.7884, 0.0, 8.942], [1.7884, 1.7884, 7.1536], [0.0, 3.5768, 0.0], [0.0, 5.3652, 1.7884], [1.7884, 3.5768, 1.7884], [1.7884, 5.3652, 0.0], [0.0, 3.5768, 3.5768], [0.0, 5.3652, 5.3652], [1.7884, 3.5768, 5.3652], [1.7884, 5.3652, 3.5768], [0.0, 3.5768, 7.1536], [0.0, 5.3652, 8.942], [1.7884, 3.5768, 8.942], [1.7884, 5.3652, 7.1536], [0.0, 7.1536, 0.0], [0.0, 8.942, 1.7884], [1.7884, 7.1536, 1.7884], [1.7884, 8.942, 0.0], [0.0, 7.1536, 3.5768], [0.0, 8.942, 5.3652], [1.7884, 7.1536, 5.3652], [1.7884, 8.942, 3.5768], [0.0, 7.1536, 7.1536], [0.0, 8.942, 8.942], [1.7884, 7.1536, 8.942], [1.7884, 8.942, 7.1536], [3.5768, 0.0, 0.0], [3.5768, 1.7884, 1.7884], [5.3652, 0.0, 1.7884], [5.3652, 1.7884, 0.0], [3.5768, 0.0, 3.5768], [3.5768, 1.7884, 5.3652], [5.3652, 0.0, 5.3652], [5.3652, 1.7884, 3.5768], [3.5768, 0.0, 7.1536], [3.5768, 1.7884, 8.942], [5.3652, 0.0, 8.942], [5.3652, 1.7884, 7.1536], [3.5768, 3.5768, 0.0], [3.5768, 5.3652, 1.7884], [5.3652, 3.5768, 1.7884], [5.3652, 5.3652, 0.0], [3.5768, 3.5768, 3.5768], [3.5768, 5.3652, 5.3652], [5.3652, 3.5768, 5.3652], [5.3652, 5.3652, 3.5768], [3.5768, 3.5768, 7.1536], [3.5768, 5.3652, 8.942], [5.3652, 3.5768, 8.942], [5.3652, 5.3652, 7.1536], [3.5768, 7.1536, 0.0], [3.5768, 8.942, 1.7884], [5.3652, 7.1536, 1.7884], [5.3652, 8.942, 0.0], [3.5768, 7.1536, 3.5768], [3.5768, 8.942, 5.3652], [5.3652, 7.1536, 5.3652], [5.3652, 8.942, 3.5768], [3.5768, 7.1536, 7.1536], [3.5768, 8.942, 8.942], [5.3652, 7.1536, 8.942], [5.3652, 8.942, 7.1536], [7.1536, 0.0, 0.0], [7.1536, 1.7884, 1.7884], [8.942, 0.0, 1.7884], [8.942, 1.7884, 0.0], [7.1536, 0.0, 3.5768], [7.1536, 1.7884, 5.3652], [8.942, 0.0, 5.3652], [8.942, 1.7884, 3.5768], [7.1536, 0.0, 7.1536], [7.1536, 1.7884, 8.942], [8.942, 0.0, 8.942], [8.942, 1.7884, 7.1536], [7.1536, 3.5768, 0.0], [7.1536, 5.3652, 1.7884], [8.942, 3.5768, 1.7884], [8.942, 5.3652, 0.0], [7.1536, 3.5768, 3.5768], [7.1536, 5.3652, 5.3652], [8.942, 3.5768, 5.3652], [8.942, 5.3652, 3.5768], [7.1536, 3.5768, 7.1536], [7.1536, 5.3652, 8.942], [8.942, 3.5768, 8.942], [8.942, 5.3652, 7.1536], [7.1536, 7.1536, 0.0], [7.1536, 8.942, 1.7884], [8.942, 7.1536, 1.7884], [8.942, 8.942, 0.0], [7.1536, 7.1536, 3.5768], [7.1536, 8.942, 5.3652], [8.942, 7.1536, 5.3652], [8.942, 8.942, 3.5768], [7.1536, 7.1536, 7.1536], [7.1536, 8.942, 8.942], [8.942, 7.1536, 8.942], [8.942, 8.942, 7.1536]]}, "relaxed_by_dft_angstrom": {"symbols": ["Cu", "Cu", "Cu", "Cu", "Cu", "Cu", "Cu", "Cu", "Cu", "Cu", "Cu", "Cu", "Cu", "Cu", "Cu", "Cu", "Cu", "Cu", "Cu", "Cu", "Cu", "Cu", "Cu", "Cu", "Cu", "Cu", "Cu", "Cu", "Cu", "Cu", "Cu", "Cu", "Cu", "Cu", "Cu", "Cu", "Cu", "Cu", "Cu", "Cu", "Cu", "Cu", "Cu", "Cu", "Cu", "Cu", "Cu", "Cu", "Cu", "Cu", "Cu", "Cu", "Cu", "Cu", "Cu", "Cu", "Cu", "Cu", "Cu", "Cu", "Cu", "Cu", "Cu", "Cu", "Cu", "Cu", "Cu", "Cu", "Cu", "Cu", "Cu", "Cu", "Cu", "Cu", "Cu", "Cu", "Cu", "Cu", "Cu", "Cu", "Cu", "Cu", "Cu", "Cu", "Cu", "Cu", "Cu", "Cu", "Cu", "Cu", "Cu", "Cu", "Cu", "Cu", "Cu", "Cu", "Cu", "Cu", "Cu", "Cu", "Cu", "Cu", "Cu", "Cu", "Cu", "Cu", "Cu", "Cu"], "cell": [[10.7304, 0.0, 0.0], [0.0, 10.7304, 0.0], [0.0, 0.0, 10.7304]], "positions": [[-0.0, -0.0, -0.0], [-0.0, 1.7884, 1.7884], [1.7884, -0.0, 1.7884], [1.7884, 1.7884, -0.0], [-0.0, -0.0, 3.5768], [-0.0, 1.7884, 5.3652], [1.7884, -0.0, 5.3652], [1.7884, 1.7884, 3.5768], [-0.0, -0.0, 7.1536], [-0.0, 1.7884, 8.942], [1.7884, -0.0, 8.942], [1.7884, 1.7884, 7.1536], [-0.0, 3.5768, -0.0], [-0.0, 5.3652, 1.7884], [1.7884, 3.5768, 1.7884], [1.7884, 5.3652, -0.0], [-0.0, 3.5768, 3.5768], [-0.0, 5.3652, 5.3652], [1.7884, 3.5768, 5.3652], [1.7884, 5.3652, 3.5768], [-0.0, 3.5768, 7.1536], [-0.0, 5.3652, 8.942], [1.7884, 3.5768, 8.942], [1.7884, 5.3652, 7.1536], [-0.0, 7.1536, -0.0], [-0.0, 8.942, 1.7884], [1.7884, 7.1536, 1.7884], [1.7884, 8.942, -0.0], [-0.0, 7.1536, 3.5768], [-0.0, 8.942, 5.3652], [1.7884, 7.1536, 5.3652], [1.7884, 8.942, 3.5768], [-0.0, 7.1536, 7.1536], [-0.0, 8.942, 8.942], [1.7884, 7.1536, 8.942], [1.7884, 8.942, 7.1536], [3.5768, -0.0, -0.0], [3.5768, 1.7884, 1.7884], [5.3652, -0.0, 1.7884], [5.3652, 1.7884, -0.0], [3.5768, -0.0, 3.5768], [3.5768, 1.7884, 5.3652], [5.3652, -0.0, 5.3652], [5.3652, 1.7884, 3.5768], [3.5768, -0.0, 7.1536], [3.5768, 1.7884, 8.942], [5.3652, -0.0, 8.942], [5.3652, 1.7884, 7.1536], [3.5768, 3.5768, -0.0], [3.5768, 5.3652, 1.7884], [5.3652, 3.5768, 1.7884], [5.3652, 5.3652, -0.0], [3.5768, 3.5768, 3.5768], [3.5768, 5.3652, 5.3652], [5.3652, 3.5768, 5.3652], [5.3652, 5.3652, 3.5768], [3.5768, 3.5768, 7.1536], [3.5768, 5.3652, 8.942], [5.3652, 3.5768, 8.942], [5.3652, 5.3652, 7.1536], [3.5768, 7.1536, -0.0], [3.5768, 8.942, 1.7884], [5.3652, 7.1536, 1.7884], [5.3652, 8.942, -0.0], [3.5768, 7.1536, 3.5768], [3.5768, 8.942, 5.3652], [5.3652, 7.1536, 5.3652], [5.3652, 8.942, 3.5768], [3.5768, 7.1536, 7.1536], [3.5768, 8.942, 8.942], [5.3652, 7.1536, 8.942], [5.3652, 8.942, 7.1536], [7.1536, -0.0, -0.0], [7.1536, 1.7884, 1.7884], [8.942, -0.0, 1.7884], [8.942, 1.7884, -0.0], [7.1536, -0.0, 3.5768], [7.1536, 1.7884, 5.3652], [8.942, -0.0, 5.3652], [8.942, 1.7884, 3.5768], [7.1536, -0.0, 7.1536], [7.1536, 1.7884, 8.942], [8.942, -0.0, 8.942], [8.942, 1.7884, 7.1536], [7.1536, 3.5768, -0.0], [7.1536, 5.3652, 1.7884], [8.942, 3.5768, 1.7884], [8.942, 5.3652, -0.0], [7.1536, 3.5768, 3.5768], [7.1536, 5.3652, 5.3652], [8.942, 3.5768, 5.3652], [8.942, 5.3652, 3.5768], [7.1536, 3.5768, 7.1536], [7.1536, 5.3652, 8.942], [8.942, 3.5768, 8.942], [8.942, 5.3652, 7.1536], [7.1536, 7.1536, -0.0], [7.1536, 8.942, 1.7884], [8.942, 7.1536, 1.7884], [8.942, 8.942, -0.0], [7.1536, 7.1536, 3.5768], [7.1536, 8.942, 5.3652], [8.942, 7.1536, 5.3652], [8.942, 8.942, 3.5768], [7.1536, 7.1536, 7.1536], [7.1536, 8.942, 8.942], [8.942, 7.1536, 8.942], [8.942, 8.942, 7.1536]]}}, {"cell": "grain with one Ag", "site": "in place of one Cu, 12 neighbours at 2.59 Å and the next at 3.58", "energy_from_the_grain_eV": 0.0, "dft_version": "0.2.0", "k_mesh": [6, 6, 6], "energy_eV": -717145.5183315836, "stress_GPa": [[-0.8437, 0.0, -0.0], [0.0, -0.8437, -0.0], [-0.0, -0.0, -0.8437]], "total_site_moment_bohr_magnetons": 0.0, "start_made_by": "relaxation in the learned potential PET-OMat", "start_angstrom": {"symbols": ["Ag", "Cu", "Cu", "Cu", "Cu", "Cu", "Cu", "Cu", "Cu", "Cu", "Cu", "Cu", "Cu", "Cu", "Cu", "Cu", "Cu", "Cu", "Cu", "Cu", "Cu", "Cu", "Cu", "Cu", "Cu", "Cu", "Cu", "Cu", "Cu", "Cu", "Cu", "Cu", "Cu", "Cu", "Cu", "Cu", "Cu", "Cu", "Cu", "Cu", "Cu", "Cu", "Cu", "Cu", "Cu", "Cu", "Cu", "Cu", "Cu", "Cu", "Cu", "Cu", "Cu", "Cu", "Cu", "Cu", "Cu", "Cu", "Cu", "Cu", "Cu", "Cu", "Cu", "Cu", "Cu", "Cu", "Cu", "Cu", "Cu", "Cu", "Cu", "Cu", "Cu", "Cu", "Cu", "Cu", "Cu", "Cu", "Cu", "Cu", "Cu", "Cu", "Cu", "Cu", "Cu", "Cu", "Cu", "Cu", "Cu", "Cu", "Cu", "Cu", "Cu", "Cu", "Cu", "Cu", "Cu", "Cu", "Cu", "Cu", "Cu", "Cu", "Cu", "Cu", "Cu", "Cu", "Cu", "Cu"], "cell": [[10.7304, 0.0, 0.0], [0.0, 10.7304, 0.0], [0.0, 0.0, 10.7304]], "positions": [[0.001142, 0.002503, 0.005775], [0.001142, 1.834208, 1.83748], [1.832847, 0.002503, 1.83748], [1.832847, 1.834208, 0.005775], [0.001142, 0.002503, 3.581055], [0.001142, 1.791945, 5.370975], [1.790583, 0.002503, 5.370975], [1.796264, 1.797626, 3.593205], [0.001142, 0.002503, 7.160895], [0.001142, 1.834208, 8.90447], [1.832847, 0.002503, 8.90447], [1.796264, 1.797626, 7.148745], [0.001142, 3.577783, 0.005775], [0.001142, 5.367703, 1.795217], [1.796264, 3.589933, 1.800898], [1.790583, 5.367703, 0.005775], [0.001142, 3.59197, 3.595242], [0.001142, 5.367703, 5.370975], [1.793527, 3.583275, 5.370975], [1.793527, 5.367703, 3.586547], [0.001142, 3.59197, 7.146708], [0.001142, 5.367703, 8.946734], [1.796264, 3.589933, 8.941052], [1.793527, 5.367703, 7.155403], [0.001142, 7.157623, 0.005775], [0.001142, 8.901198, 1.83748], [1.796264, 7.145473, 1.800898], [1.832847, 8.901198, 0.005775], [0.001142, 7.143436, 3.595242], [0.001142, 8.943462, 5.370975], [1.793527, 7.152131, 5.370975], [1.796264, 8.93778, 3.593205], [0.001142, 7.143436, 7.146708], [0.001142, 8.901198, 8.90447], [1.796264, 7.145473, 8.941052], [1.796264, 8.93778, 7.148745], [3.576421, 0.002503, 0.005775], [3.588572, 1.797626, 1.800898], [5.366342, 0.002503, 1.795217], [5.366342, 1.791945, 0.005775], [3.590608, 0.002503, 3.595242], [3.581914, 1.794889, 5.370975], [5.366342, 0.002503, 5.370975], [5.366342, 1.794889, 3.586547], [3.590608, 0.002503, 7.146708], [3.588572, 1.797626, 8.941052], [5.366342, 0.002503, 8.946734], [5.366342, 1.794889, 7.155403], [3.590608, 3.59197, 0.005775], [3.581914, 5.367703, 1.798161], [5.366342, 3.583275, 1.798161], [5.366342, 5.367703, 0.005775], [3.581438, 3.5828, 3.586072], [3.580747, 5.367703, 5.370975], [5.366342, 3.582109, 5.370975], [5.366342, 5.367703, 3.585381], [3.581438, 3.5828, 7.155878], [3.581914, 5.367703, 8.943789], [5.366342, 3.583275, 8.943789], [5.366342, 5.367703, 7.156569], [3.590608, 7.143436, 0.005775], [3.588572, 8.93778, 1.800898], [5.366342, 7.152131, 1.798161], [5.366342, 8.943462, 0.005775], [3.581438, 7.152606, 3.586072], [3.581914, 8.940517, 5.370975], [5.366342, 7.153297, 5.370975], [5.366342, 8.940517, 3.586547], [3.581438, 7.152606, 7.155878], [3.588572, 8.93778, 8.941052], [5.366342, 7.152131, 8.943789], [5.366342, 8.940517, 7.155403], [7.156262, 0.002503, 0.005775], [7.144111, 1.797626, 1.800898], [8.899836, 0.002503, 1.83748], [8.899836, 1.834208, 0.005775], [7.142075, 0.002503, 3.595242], [7.150769, 1.794889, 5.370975], [8.9421, 0.002503, 5.370975], [8.936419, 1.797626, 3.593205], [7.142075, 0.002503, 7.146708], [7.144111, 1.797626, 8.941052], [8.899836, 0.002503, 8.90447], [8.936419, 1.797626, 7.148745], [7.142075, 3.59197, 0.005775], [7.150769, 5.367703, 1.798161], [8.936419, 3.589933, 1.800898], [8.9421, 5.367703, 0.005775], [7.151245, 3.5828, 3.586072], [7.151936, 5.367703, 5.370975], [8.939156, 3.583275, 5.370975], [8.939156, 5.367703, 3.586547], [7.151245, 3.5828, 7.155878], [7.150769, 5.367703, 8.943789], [8.936419, 3.589933, 8.941052], [8.939156, 5.367703, 7.155403], [7.142075, 7.143436, 0.005775], [7.144111, 8.93778, 1.800898], [8.936419, 7.145473, 1.800898], [8.899836, 8.901198, 0.005775], [7.151245, 7.152606, 3.586072], [7.150769, 8.940517, 5.370975], [8.939156, 7.152131, 5.370975], [8.936419, 8.93778, 3.593205], [7.151245, 7.152606, 7.155878], [7.144111, 8.93778, 8.941052], [8.936419, 7.145473, 8.941052], [8.936419, 8.93778, 7.148745]]}, "relaxed_by_dft_angstrom": {"symbols": ["Ag", "Cu", "Cu", "Cu", "Cu", "Cu", "Cu", "Cu", "Cu", "Cu", "Cu", "Cu", "Cu", "Cu", "Cu", "Cu", "Cu", "Cu", "Cu", "Cu", "Cu", "Cu", "Cu", "Cu", "Cu", "Cu", "Cu", "Cu", "Cu", "Cu", "Cu", "Cu", "Cu", "Cu", "Cu", "Cu", "Cu", "Cu", "Cu", "Cu", "Cu", "Cu", "Cu", "Cu", "Cu", "Cu", "Cu", "Cu", "Cu", "Cu", "Cu", "Cu", "Cu", "Cu", "Cu", "Cu", "Cu", "Cu", "Cu", "Cu", "Cu", "Cu", "Cu", "Cu", "Cu", "Cu", "Cu", "Cu", "Cu", "Cu", "Cu", "Cu", "Cu", "Cu", "Cu", "Cu", "Cu", "Cu", "Cu", "Cu", "Cu", "Cu", "Cu", "Cu", "Cu", "Cu", "Cu", "Cu", "Cu", "Cu", "Cu", "Cu", "Cu", "Cu", "Cu", "Cu", "Cu", "Cu", "Cu", "Cu", "Cu", "Cu", "Cu", "Cu", "Cu", "Cu", "Cu", "Cu"], "cell": [[10.7304, 0.0, 0.0], [0.0, 10.7304, 0.0], [0.0, 0.0, 10.7304]], "positions": [[0.001142, 0.002503, 0.005775], [0.001142, 1.834208, 1.83748], [1.832847, 0.002503, 1.83748], [1.832847, 1.834208, 0.005775], [0.001142, 0.002503, 3.581055], [0.001142, 1.791945, 5.370975], [1.790583, 0.002503, 5.370975], [1.796265, 1.797626, 3.593205], [0.001142, 0.002503, 7.160895], [0.001142, 1.834208, 8.90447], [1.832847, 0.002503, 8.90447], [1.796265, 1.797626, 7.148745], [0.001142, 3.577783, 0.005775], [0.001142, 5.367703, 1.795217], [1.796265, 3.589933, 1.800898], [1.790583, 5.367703, 0.005775], [0.001142, 3.59197, 3.595242], [0.001142, 5.367703, 5.370975], [1.793528, 3.583275, 5.370975], [1.793528, 5.367703, 3.586547], [0.001142, 3.59197, 7.146708], [0.001142, 5.367703, 8.946734], [1.796265, 3.589933, 8.941052], [1.793528, 5.367703, 7.155403], [0.001142, 7.157623, 0.005775], [0.001142, 8.901198, 1.83748], [1.796265, 7.145473, 1.800898], [1.832847, 8.901198, 0.005775], [0.001142, 7.143436, 3.595242], [0.001142, 8.943462, 5.370975], [1.793528, 7.152131, 5.370975], [1.796265, 8.93778, 3.593205], [0.001142, 7.143436, 7.146708], [0.001142, 8.901198, 8.90447], [1.796265, 7.145473, 8.941052], [1.796265, 8.93778, 7.148745], [3.576422, 0.002503, 0.005775], [3.588572, 1.797626, 1.800898], [5.366342, 0.002503, 1.795217], [5.366342, 1.791945, 0.005775], [3.590608, 0.002503, 3.595242], [3.581914, 1.794889, 5.370975], [5.366342, 0.002503, 5.370975], [5.366342, 1.794889, 3.586547], [3.590608, 0.002503, 7.146708], [3.588572, 1.797626, 8.941052], [5.366342, 0.002503, 8.946734], [5.366342, 1.794889, 7.155403], [3.590608, 3.59197, 0.005775], [3.581914, 5.367703, 1.798161], [5.366342, 3.583275, 1.798161], [5.366342, 5.367703, 0.005775], [3.581438, 3.5828, 3.586072], [3.580748, 5.367703, 5.370975], [5.366342, 3.582109, 5.370975], [5.366342, 5.367703, 3.585381], [3.581438, 3.5828, 7.155878], [3.581914, 5.367703, 8.943789], [5.366342, 3.583275, 8.943789], [5.366342, 5.367703, 7.156569], [3.590608, 7.143436, 0.005775], [3.588572, 8.93778, 1.800898], [5.366342, 7.152131, 1.798161], [5.366342, 8.943462, 0.005775], [3.581438, 7.152606, 3.586072], [3.581914, 8.940517, 5.370975], [5.366342, 7.153297, 5.370975], [5.366342, 8.940517, 3.586547], [3.581438, 7.152606, 7.155878], [3.588572, 8.93778, 8.941052], [5.366342, 7.152131, 8.943789], [5.366342, 8.940517, 7.155403], [7.156262, 0.002503, 0.005775], [7.144111, 1.797626, 1.800898], [8.899836, 0.002503, 1.83748], [8.899836, 1.834208, 0.005775], [7.142075, 0.002503, 3.595242], [7.15077, 1.794889, 5.370975], [8.9421, 0.002503, 5.370975], [8.936419, 1.797626, 3.593205], [7.142075, 0.002503, 7.146708], [7.144111, 1.797626, 8.941052], [8.899836, 0.002503, 8.90447], [8.936419, 1.797626, 7.148745], [7.142075, 3.59197, 0.005775], [7.15077, 5.367703, 1.798161], [8.936419, 3.589933, 1.800898], [8.9421, 5.367703, 0.005775], [7.151245, 3.5828, 3.586072], [7.151936, 5.367703, 5.370975], [8.939156, 3.583275, 5.370975], [8.939156, 5.367703, 3.586547], [7.151245, 3.5828, 7.155878], [7.15077, 5.367703, 8.943789], [8.936419, 3.589933, 8.941052], [8.939156, 5.367703, 7.155403], [7.142075, 7.143436, 0.005775], [7.144111, 8.93778, 1.800898], [8.936419, 7.145473, 1.800898], [8.899836, 8.901198, 0.005775], [7.151245, 7.152606, 3.586072], [7.15077, 8.940517, 5.370975], [8.939156, 7.152131, 5.370975], [8.936419, 8.93778, 3.593205], [7.151245, 7.152606, 7.155878], [7.144111, 8.93778, 8.941052], [8.936419, 7.145473, 8.941052], [8.936419, 8.93778, 7.148745]]}}, {"cell": "clean Σ5(210) tilt boundary", "dft_version": "0.2.0", "k_mesh": [5, 4, 2], "energy_eV": -583541.2245810655, "stress_GPa": [[1.6863, 0.0022, -0.0422], [0.0022, 2.2322, -0.0148], [-0.0422, -0.0148, 0.4077]], "total_site_moment_bohr_magnetons": 0.0, "start_made_by": "relaxation in the learned potential PET-OMat", "start_angstrom": {"symbols": ["Cu", "Cu", "Cu", "Cu", "Cu", "Cu", "Cu", "Cu", "Cu", "Cu", "Cu", "Cu", "Cu", "Cu", "Cu", "Cu", "Cu", "Cu", "Cu", "Cu", "Cu", "Cu", "Cu", "Cu", "Cu", "Cu", "Cu", "Cu", "Cu", "Cu", "Cu", "Cu", "Cu", "Cu", "Cu", "Cu", "Cu", "Cu", "Cu", "Cu", "Cu", "Cu", "Cu", "Cu", "Cu", "Cu", "Cu", "Cu", "Cu", "Cu", "Cu", "Cu", "Cu", "Cu", "Cu", "Cu", "Cu", "Cu", "Cu", "Cu", "Cu", "Cu", "Cu", "Cu", "Cu", "Cu", "Cu", "Cu", "Cu", "Cu", "Cu", "Cu", "Cu", "Cu", "Cu", "Cu", "Cu", "Cu", "Cu", "Cu", "Cu", "Cu", "Cu", "Cu", "Cu", "Cu", "Cu", "Cu"], "cell": [[7.1536, 0.0, 0.0], [0.0, 7.997968, -0.0], [1.758593, 0.866447, 18.300013]], "positions": [[3.562939, 0.94351, 14.136372], [5.345896, 2.512504, 15.267033], [3.558247, 4.099285, 15.811182], [3.557075, 1.659672, 16.693875], [5.344671, 3.305756, 17.542357], [7.162472, 0.019972, 0.011272], [1.796867, 1.599619, 0.7802], [3.584463, 3.245703, 1.628682], [3.583291, 0.806091, 2.511375], [1.795642, 2.392871, 3.055524], [1.790199, 7.960849, 4.186185], [5.35631, 2.478692, 12.999108], [3.5673, 4.066663, 12.468196], [3.568505, 1.630725, 11.571535], [5.35801, 3.269943, 10.727348], [1.781552, 0.850951, 9.980081], [3.570769, 2.452688, 9.161279], [5.359986, 4.054424, 8.342476], [1.783528, 1.635432, 7.595209], [3.573033, 3.27465, 6.751022], [3.574239, 0.838712, 5.854361], [1.785228, 2.426683, 5.32345], [5.351339, 4.942494, 14.136372], [7.134296, 6.511488, 15.267033], [5.346647, 8.098268, 15.811182], [5.345475, 5.658656, 16.693875], [7.133071, 7.30474, 17.542357], [1.797272, 4.018956, 0.011272], [3.585267, 5.598603, 0.7802], [5.372863, 7.244687, 1.628682], [5.371691, 4.805074, 2.511375], [3.584042, 6.391855, 3.055524], [3.578599, 3.961865, 4.186185], [7.14471, 6.477676, 12.999108], [5.3557, 8.065647, 12.468196], [5.356905, 5.629709, 11.571535], [7.14641, 7.268927, 10.727348], [3.569952, 4.849935, 9.980081], [5.359169, 6.451671, 9.161279], [7.148386, 8.053408, 8.342476], [3.571928, 5.634416, 7.595209], [5.361433, 7.273634, 6.751022], [5.362639, 4.837696, 5.854361], [3.573628, 6.425667, 5.32345], [7.139739, 0.94351, 14.136372], [1.769096, 2.512504, 15.267033], [7.135047, 4.099285, 15.811182], [7.133875, 1.659672, 16.693875], [1.767871, 3.305756, 17.542357], [3.585672, 0.019972, 0.011272], [5.373667, 1.599619, 0.7802], [7.161263, 3.245703, 1.628682], [7.160091, 0.806091, 2.511375], [5.372442, 2.392871, 3.055524], [5.366999, 7.960849, 4.186185], [1.77951, 2.478692, 12.999108], [7.1441, 4.066663, 12.468196], [7.145305, 1.630725, 11.571535], [1.78121, 3.269943, 10.727348], [5.358352, 0.850951, 9.980081], [7.147569, 2.452688, 9.161279], [1.783186, 4.054424, 8.342476], [5.360328, 1.635432, 7.595209], [7.149833, 3.27465, 6.751022], [7.151039, 0.838712, 5.854361], [5.362028, 2.426683, 5.32345], [1.774539, 4.942494, 14.136372], [3.557496, 6.511488, 15.267033], [1.769847, 8.098268, 15.811182], [1.768675, 5.658656, 16.693875], [3.556271, 7.30474, 17.542357], [5.374072, 4.018956, 0.011272], [7.162067, 5.598603, 0.7802], [1.796063, 7.244687, 1.628682], [1.794891, 4.805074, 2.511375], [7.160842, 6.391855, 3.055524], [7.155399, 3.961865, 4.186185], [3.56791, 6.477676, 12.999108], [1.7789, 8.065647, 12.468196], [1.780105, 5.629709, 11.571535], [3.56961, 7.268927, 10.727348], [7.146752, 4.849935, 9.980081], [1.782369, 6.451671, 9.161279], [3.571586, 8.053408, 8.342476], [7.148728, 5.634416, 7.595209], [1.784633, 7.273634, 6.751022], [1.785839, 4.837696, 5.854361], [7.150428, 6.425667, 5.32345]]}, "relaxed_by_dft_angstrom": {"symbols": ["Cu", "Cu", "Cu", "Cu", "Cu", "Cu", "Cu", "Cu", "Cu", "Cu", "Cu", "Cu", "Cu", "Cu", "Cu", "Cu", "Cu", "Cu", "Cu", "Cu", "Cu", "Cu", "Cu", "Cu", "Cu", "Cu", "Cu", "Cu", "Cu", "Cu", "Cu", "Cu", "Cu", "Cu", "Cu", "Cu", "Cu", "Cu", "Cu", "Cu", "Cu", "Cu", "Cu", "Cu", "Cu", "Cu", "Cu", "Cu", "Cu", "Cu", "Cu", "Cu", "Cu", "Cu", "Cu", "Cu", "Cu", "Cu", "Cu", "Cu", "Cu", "Cu", "Cu", "Cu", "Cu", "Cu", "Cu", "Cu", "Cu", "Cu", "Cu", "Cu", "Cu", "Cu", "Cu", "Cu", "Cu", "Cu", "Cu", "Cu", "Cu", "Cu", "Cu", "Cu", "Cu", "Cu", "Cu", "Cu"], "cell": [[7.1536, 0.0, 0.0], [0.0, 7.997968, 0.0], [1.758593, 0.866447, 18.300013]], "positions": [[3.562939, 0.94351, 14.136372], [5.345896, 2.512504, 15.267033], [3.558247, 4.099284, 15.811182], [3.557075, 1.659672, 16.693875], [5.344671, 3.305756, 17.542357], [7.162473, 0.019972, 0.011272], [1.796867, 1.599619, 0.7802], [3.584463, 3.245703, 1.628682], [3.583291, 0.806091, 2.511375], [1.795642, 2.392871, 3.055524], [1.790199, 7.960849, 4.186185], [5.35631, 2.478692, 12.999108], [3.5673, 4.066663, 12.468196], [3.568505, 1.630725, 11.571535], [5.35801, 3.269943, 10.727348], [1.781552, 0.850951, 9.980081], [3.570769, 2.452687, 9.161279], [5.359986, 4.054424, 8.342476], [1.783528, 1.635432, 7.595209], [3.573033, 3.27465, 6.751022], [3.574239, 0.838712, 5.854361], [1.785228, 2.426683, 5.32345], [5.351339, 4.942494, 14.136372], [7.134296, 6.511488, 15.267033], [5.346647, 8.098268, 15.811182], [5.345475, 5.658656, 16.693875], [7.133071, 7.30474, 17.542357], [1.797273, 4.018956, 0.011272], [3.585267, 5.598603, 0.7802], [5.372863, 7.244687, 1.628682], [5.371691, 4.805075, 2.511375], [3.584042, 6.391855, 3.055524], [3.578599, 3.961865, 4.186185], [7.14471, 6.477676, 12.999108], [5.3557, 8.065647, 12.468196], [5.356905, 5.629709, 11.571535], [7.14641, 7.268927, 10.727348], [3.569952, 4.849935, 9.980081], [5.359169, 6.451672, 9.161279], [7.148386, 8.053408, 8.342476], [3.571928, 5.634416, 7.595209], [5.361433, 7.273634, 6.751022], [5.362639, 4.837696, 5.854361], [3.573628, 6.425667, 5.32345], [7.139739, 0.94351, 14.136372], [1.769096, 2.512504, 15.267033], [7.135047, 4.099284, 15.811182], [7.133875, 1.659672, 16.693875], [1.767871, 3.305756, 17.542357], [3.585673, 0.019972, 0.011272], [5.373667, 1.599619, 0.7802], [7.161263, 3.245703, 1.628682], [7.160091, 0.806091, 2.511375], [5.372442, 2.392871, 3.055524], [5.366999, 7.960849, 4.186185], [1.77951, 2.478692, 12.999108], [7.1441, 4.066663, 12.468196], [7.145305, 1.630725, 11.571535], [1.78121, 3.269943, 10.727348], [5.358352, 0.850951, 9.980081], [7.147569, 2.452687, 9.161279], [1.783186, 4.054424, 8.342476], [5.360328, 1.635432, 7.595209], [7.149833, 3.27465, 6.751022], [7.151039, 0.838712, 5.854361], [5.362028, 2.426683, 5.32345], [1.774539, 4.942494, 14.136372], [3.557496, 6.511488, 15.267033], [1.769847, 8.098268, 15.811182], [1.768675, 5.658656, 16.693875], [3.556271, 7.30474, 17.542357], [5.374073, 4.018956, 0.011272], [7.162067, 5.598603, 0.7802], [1.796063, 7.244687, 1.628682], [1.794891, 4.805075, 2.511375], [7.160842, 6.391855, 3.055524], [7.155399, 3.961865, 4.186185], [3.56791, 6.477676, 12.999108], [1.7789, 8.065647, 12.468196], [1.780105, 5.629709, 11.571535], [3.56961, 7.268927, 10.727348], [7.146752, 4.849935, 9.980081], [1.782369, 6.451672, 9.161279], [3.571586, 8.053408, 8.342476], [7.148728, 5.634416, 7.595209], [1.784633, 7.273634, 6.751022], [1.785839, 4.837696, 5.854361], [7.150428, 6.425667, 5.32345]]}}, {"cell": "Σ5(210) tilt boundary with one Ag", "site": "in place of one Cu, 0.0 Å from site 3, 12 neighbours at 2.67–2.73 Å and the next at 3.55", "energy_from_the_grain_eV": -0.613, "k_mesh": [5, 4, 2], "energy_eV": -584513.984708945, "stress_GPa": [[0.9963, 0.0023, -0.0558], [0.0023, 1.5263, 0.0256], [-0.0558, 0.0256, -0.6209]], "total_site_moment_bohr_magnetons": 0.0, "start_made_by": "relaxation in the learned potential PET-OMat", "start_angstrom": {"symbols": ["Cu", "Cu", "Cu", "Cu", "Cu", "Cu", "Cu", "Cu", "Cu", "Cu", "Cu", "Cu", "Cu", "Cu", "Cu", "Cu", "Cu", "Cu", "Cu", "Cu", "Cu", "Cu", "Cu", "Cu", "Cu", "Cu", "Cu", "Cu", "Cu", "Cu", "Cu", "Cu", "Cu", "Cu", "Cu", "Cu", "Cu", "Cu", "Cu", "Cu", "Cu", "Cu", "Cu", "Cu", "Cu", "Cu", "Cu", "Cu", "Cu", "Cu", "Cu", "Cu", "Cu", "Cu", "Cu", "Cu", "Cu", "Cu", "Cu", "Cu", "Cu", "Cu", "Cu", "Cu", "Cu", "Cu", "Cu", "Cu", "Cu", "Cu", "Cu", "Cu", "Cu", "Cu", "Cu", "Cu", "Ag", "Cu", "Cu", "Cu", "Cu", "Cu", "Cu", "Cu", "Cu", "Cu", "Cu", "Cu"], "cell": [[7.1536, 0.0, 0.0], [0.0, 7.997968, 0.0], [1.758593, 0.866447, 18.300013]], "positions": [[3.563545, 0.940324, 14.140766], [5.346062, 2.504107, 15.267286], [3.558776, 4.093724, 15.793171], [3.554677, 1.658554, 16.688016], [5.344595, 3.30603, 17.526242], [7.161822, 0.026153, 0.010051], [1.797093, 1.60483, 0.767162], [3.583795, 3.249013, 1.592773], [3.581984, 0.792647, 2.481399], [1.843062, 2.387565, 3.048528], [1.800189, 7.97635, 4.191605], [5.355935, 2.475704, 13.007294], [3.566775, 4.063849, 12.484078], [3.568516, 1.625809, 11.58824], [5.358491, 3.269443, 10.748597], [1.780851, 0.850452, 10.002059], [3.570934, 2.45141, 9.191669], [5.361123, 4.055743, 8.381343], [1.784479, 1.637881, 7.622139], [3.573565, 3.273839, 6.799364], [3.57467, 0.820253, 5.896614], [1.835391, 2.413796, 5.343483], [5.35168, 4.942354, 14.136769], [7.134677, 6.510727, 15.267194], [5.345918, 8.093719, 15.808989], [5.345313, 5.65826, 16.681758], [7.138023, 7.308888, 17.537044], [1.796047, 4.019834, -0.019659], [3.584367, 5.614079, 0.757948], [5.372296, 7.258854, 1.618959], [5.34502, 4.821173, 2.431133], [3.583015, 6.398876, 3.055742], [3.578912, 4.000492, 4.191526], [7.143763, 6.476279, 13.003831], [5.3552, 8.062283, 12.482014], [5.357526, 5.628703, 11.582594], [7.146735, 7.270195, 10.739102], [3.57031, 4.852048, 10.003128], [5.363224, 6.455705, 9.177911], [7.148461, 8.058403, 8.35617], [3.572598, 5.648884, 7.626328], [5.363234, 7.283984, 6.769521], [5.336687, 4.849942, 5.943513], [3.574089, 6.428029, 5.331046], [7.139756, 0.940024, 14.141061], [1.76908, 2.505635, 15.264502], [7.134913, 4.09413, 15.793669], [7.135872, 1.657298, 16.687196], [1.767397, 3.303894, 17.524671], [3.585467, 0.025276, -0.005307], [5.372464, 1.604538, 0.767003], [7.160983, 3.227734, 1.589951], [7.159511, 0.83621, 2.517327], [5.322555, 2.386218, 3.048205], [5.357349, 7.974973, 4.191352], [1.779633, 2.475557, 13.005547], [7.144703, 4.063808, 12.48482], [7.145354, 1.626253, 11.589649], [1.780918, 3.269889, 10.747764], [5.359412, 0.850394, 10.001568], [7.147665, 2.449087, 9.192648], [1.78285, 4.055837, 8.380896], [5.360391, 1.638241, 7.6219], [7.150072, 3.252388, 6.802237], [7.151444, 0.862947, 5.859869], [5.313435, 2.41474, 5.343074], [1.774271, 4.944033, 14.137015], [3.556996, 6.509195, 15.267232], [1.770502, 8.094443, 15.807797], [1.768246, 5.657086, 16.683767], [3.550567, 7.309028, 17.536752], [5.374605, 4.019885, -0.018887], [7.161874, 5.600918, 0.774002], [1.794808, 7.258553, 1.618779], [1.820242, 4.821238, 2.431157], [7.159618, 6.437052, 3.045553], [7.155279, 3.977454, 4.192043], [3.568264, 6.475292, 13.004031], [1.779186, 8.061667, 12.484611], [1.779424, 5.628893, 11.582905], [3.569473, 7.268252, 10.73994], [7.146689, 4.851453, 10.001002], [1.779076, 6.455644, 9.177833], [3.571957, 8.058236, 8.368388], [7.148809, 5.636081, 7.611235], [1.783631, 7.284322, 6.769285], [1.812944, 4.849552, 5.944636], [7.1511, 6.461139, 5.338599]]}, "relaxed_by_dft_angstrom": {"symbols": ["Cu", "Cu", "Cu", "Cu", "Cu", "Cu", "Cu", "Cu", "Cu", "Cu", "Cu", "Cu", "Cu", "Cu", "Cu", "Cu", "Cu", "Cu", "Cu", "Cu", "Cu", "Cu", "Cu", "Cu", "Cu", "Cu", "Cu", "Cu", "Cu", "Cu", "Cu", "Cu", "Cu", "Cu", "Cu", "Cu", "Cu", "Cu", "Cu", "Cu", "Cu", "Cu", "Cu", "Cu", "Cu", "Cu", "Cu", "Cu", "Cu", "Cu", "Cu", "Cu", "Cu", "Cu", "Cu", "Cu", "Cu", "Cu", "Cu", "Cu", "Cu", "Cu", "Cu", "Cu", "Cu", "Cu", "Cu", "Cu", "Cu", "Cu", "Cu", "Cu", "Cu", "Cu", "Cu", "Cu", "Ag", "Cu", "Cu", "Cu", "Cu", "Cu", "Cu", "Cu", "Cu", "Cu", "Cu", "Cu"], "cell": [[7.1536, 0.0, 0.0], [0.0, 7.997968, 0.0], [1.758593, 0.866447, 18.300013]], "positions": [[3.563509, 0.930364, 14.140431], [5.346434, 2.496032, 15.264832], [3.558785, 4.087137, 15.805034], [3.555078, 1.654889, 16.685987], [5.344593, 3.30292, 17.524705], [7.161993, 0.026805, 0.009348], [1.797269, 1.60873, 0.765891], [3.583344, 3.253454, 1.592097], [3.582096, 0.801207, 2.469892], [1.84407, 2.395274, 3.04951], [1.798392, 7.986054, 4.191983], [5.355632, 2.470721, 13.008548], [3.567534, 4.058981, 12.473321], [3.569109, 1.623662, 11.590296], [5.358085, 3.266067, 10.748631], [1.780683, 0.84908, 10.003769], [3.571112, 2.450872, 9.192105], [5.361079, 4.055805, 8.380829], [1.785063, 1.640482, 7.624101], [3.573585, 3.27573, 6.797756], [3.574678, 0.82284, 5.906979], [1.836059, 2.414623, 5.34333], [5.351794, 4.933061, 14.136237], [7.135887, 6.502071, 15.26508], [5.346952, 8.086262, 15.820042], [5.345621, 5.655021, 16.680043], [7.138692, 7.306106, 17.535554], [1.79616, 4.020406, -0.020785], [3.584417, 5.619204, 0.756312], [5.371769, 7.263367, 1.618935], [5.343143, 4.830087, 2.418522], [3.582741, 6.408185, 3.057365], [3.578126, 4.006778, 4.191765], [7.144252, 6.471217, 13.005293], [5.355267, 8.056942, 12.472491], [5.357576, 5.626284, 11.584969], [7.146453, 7.266726, 10.739817], [3.57016, 4.85067, 10.004257], [5.363748, 6.455294, 9.178794], [7.14879, 8.058198, 8.356338], [3.572615, 5.652477, 7.628114], [5.362541, 7.285711, 6.7687], [5.334809, 4.853048, 5.954658], [3.574088, 6.43071, 5.330151], [7.139694, 0.930574, 14.140339], [1.769678, 2.498003, 15.261947], [7.135065, 4.087027, 15.805149], [7.136118, 1.65491, 16.685967], [1.76784, 3.30062, 17.523428], [3.585249, 0.025981, -0.006399], [5.371691, 1.608805, 0.765952], [7.160424, 3.232056, 1.588864], [7.159167, 0.845475, 2.50234], [5.320488, 2.394621, 3.049194], [5.357882, 7.986116, 4.191839], [1.780032, 2.470033, 13.006517], [7.144174, 4.058941, 12.473031], [7.144925, 1.623857, 11.592322], [1.781244, 3.266209, 10.747895], [5.359537, 0.848893, 10.003369], [7.147705, 2.448486, 9.193601], [1.782714, 4.055824, 8.380706], [5.359782, 1.640244, 7.623754], [7.150057, 3.253927, 6.802083], [7.151216, 0.865992, 5.876077], [5.312917, 2.415344, 5.34293], [1.774716, 4.932813, 14.136307], [3.556921, 6.50228, 15.265328], [1.769973, 8.088459, 15.820262], [1.768702, 5.653796, 16.682276], [3.550357, 7.306158, 17.535683], [5.374395, 4.020266, -0.020799], [7.161192, 5.604819, 0.773838], [1.795153, 7.263137, 1.618866], [1.821613, 4.830091, 2.419417], [7.159399, 6.450683, 3.046313], [7.155051, 3.991565, 4.192035], [3.568155, 6.470256, 13.005696], [1.779579, 8.056724, 12.472364], [1.779697, 5.626256, 11.585716], [3.569723, 7.264747, 10.740344], [7.147011, 4.850014, 10.002146], [1.778415, 6.455172, 9.179084], [3.57187, 8.058399, 8.368629], [7.14926, 5.638456, 7.611589], [1.784403, 7.285954, 6.768913], [1.814175, 4.853138, 5.955484], [7.151063, 6.469004, 5.339295]]}}, {"cell": "Σ5(210) tilt boundary with one Ag", "site": "in place of one Cu, 0.3 Å from site 2, 15 neighbours at 2.53–3.32 Å and the next at 3.59", "energy_from_the_grain_eV": -0.379, "k_mesh": [5, 4, 2], "energy_eV": -584513.7644938785, "stress_GPa": [[0.8764, 0.0017, -0.0556], [0.0017, 1.195, -0.2775], [-0.0556, -0.2775, -0.1219]], "total_site_moment_bohr_magnetons": 0.0, "start_made_by": "relaxation in the learned potential PET-OMat", "start_angstrom": {"symbols": ["Cu", "Cu", "Cu", "Cu", "Cu", "Cu", "Cu", "Cu", "Cu", "Cu", "Cu", "Cu", "Cu", "Cu", "Cu", "Cu", "Cu", "Cu", "Cu", "Cu", "Cu", "Cu", "Cu", "Cu", "Cu", "Cu", "Cu", "Cu", "Cu", "Cu", "Cu", "Cu", "Cu", "Cu", "Cu", "Cu", "Cu", "Cu", "Cu", "Cu", "Cu", "Cu", "Cu", "Cu", "Cu", "Cu", "Cu", "Cu", "Cu", "Cu", "Cu", "Cu", "Cu", "Cu", "Cu", "Cu", "Cu", "Cu", "Cu", "Cu", "Cu", "Cu", "Cu", "Cu", "Cu", "Cu", "Cu", "Cu", "Cu", "Cu", "Cu", "Cu", "Cu", "Cu", "Cu", "Cu", "Cu", "Cu", "Cu", "Cu", "Cu", "Cu", "Cu", "Cu", "Cu", "Cu", "Ag", "Cu"], "cell": [[7.1536, 0.0, 0.0], [0.0, 7.997968, 0.0], [1.758593, 0.866447, 18.300013]], "positions": [[3.563439, 0.938768, 14.140934], [5.345856, 2.429585, 15.273572], [3.558742, 4.017561, 15.79726], [3.556904, 1.570683, 16.695197], [5.343437, 3.214174, 17.537329], [7.162205, -0.077597, 0.013373], [1.796269, 1.496255, 0.774439], [3.581429, 3.136807, 1.60645], [3.572428, 0.697419, 2.495542], [1.794921, 2.286088, 3.051516], [1.789886, 7.931858, 4.211261], [5.356202, 2.548259, 13.010399], [3.566166, 4.135192, 12.465618], [3.569369, 1.705035, 11.586959], [5.358089, 3.351401, 10.736913], [1.781494, 0.936796, 10.007973], [3.567888, 2.549135, 9.180722], [5.36008, 4.153418, 8.349871], [1.783578, 1.739159, 7.625334], [3.572805, 3.355366, 6.760024], [3.58543, 0.947967, 5.907661], [1.784989, 2.425673, 5.319402], [5.351158, 4.9383, 14.143871], [7.134326, 6.431556, 15.289841], [5.34729, 8.016397, 15.803143], [5.344073, 5.575607, 16.70607], [7.132804, 7.21799, 17.562144], [1.796811, 3.926562, 0.008031], [3.579513, 5.508202, 0.798421], [5.372398, 7.144884, 1.659745], [5.371069, 4.710693, 2.455886], [3.575884, 6.270179, 3.104014], [3.658562, 3.829215, 4.109558], [7.144706, 6.541887, 13.025015], [5.355594, 8.131968, 12.472529], [5.357043, 5.699795, 11.59345], [7.150257, 7.344402, 10.755319], [3.567542, 4.936711, 9.988119], [5.35926, 6.534494, 9.202545], [7.16197, 8.14825, 8.384524], [3.577963, 5.730201, 7.600202], [5.361934, 7.395399, 6.860548], [5.362202, 4.896637, 5.84068], [3.70311, 6.622194, 5.352124], [7.139155, 0.940544, 14.140462], [1.770235, 2.429759, 15.273161], [7.135208, 4.016423, 15.795874], [7.13431, 1.569817, 16.694536], [1.768826, 3.214195, 17.537232], [3.585531, -0.077285, 0.013629], [5.373427, 1.494746, 0.772054], [7.163157, 3.137036, 1.606933], [7.169176, 0.697734, 2.495786], [5.370876, 2.287168, 3.040347], [5.367142, 8.02939, 4.17234], [1.779348, 2.547835, 13.01038], [7.144936, 4.135171, 12.46635], [7.144368, 1.705498, 11.586627], [1.78107, 3.352879, 10.73906], [5.358503, 0.933779, 10.001546], [7.150558, 2.5492, 9.180517], [1.783744, 4.154904, 8.3419], [5.360759, 1.745207, 7.633712], [7.150608, 3.356207, 6.759925], [7.139591, 0.946555, 5.907799], [5.36329, 2.478576, 5.331591], [1.774412, 4.939148, 14.144819], [3.558496, 6.432276, 15.28643], [1.76966, 8.015751, 15.80168], [1.77012, 5.57588, 16.705963], [3.556023, 7.218815, 17.556252], [5.374041, 3.924252, -0.002053], [7.166917, 5.508354, 0.798857], [1.795208, 7.137273, 1.651782], [1.794362, 4.689554, 2.513696], [7.167493, 6.269959, 3.104762], [7.075716, 3.828743, 4.110135], [3.567306, 6.541994, 13.022742], [1.778324, 8.132634, 12.477474], [1.77964, 5.703457, 11.589013], [3.565336, 7.344484, 10.754439], [7.149292, 4.936593, 9.988347], [1.782398, 6.536183, 9.173146], [3.558207, 8.148389, 8.384214], [7.143152, 5.729897, 7.600579], [1.784823, 7.387009, 6.76381], [1.787542, 4.987483, 5.557744], [7.022837, 6.619686, 5.352594]]}, "relaxed_by_dft_angstrom": {"symbols": ["Cu", "Cu", "Cu", "Cu", "Cu", "Cu", "Cu", "Cu", "Cu", "Cu", "Cu", "Cu", "Cu", "Cu", "Cu", "Cu", "Cu", "Cu", "Cu", "Cu", "Cu", "Cu", "Cu", "Cu", "Cu", "Cu", "Cu", "Cu", "Cu", "Cu", "Cu", "Cu", "Cu", "Cu", "Cu", "Cu", "Cu", "Cu", "Cu", "Cu", "Cu", "Cu", "Cu", "Cu", "Cu", "Cu", "Cu", "Cu", "Cu", "Cu", "Cu", "Cu", "Cu", "Cu", "Cu", "Cu", "Cu", "Cu", "Cu", "Cu", "Cu", "Cu", "Cu", "Cu", "Cu", "Cu", "Cu", "Cu", "Cu", "Cu", "Cu", "Cu", "Cu", "Cu", "Cu", "Cu", "Cu", "Cu", "Cu", "Cu", "Cu", "Cu", "Cu", "Cu", "Cu", "Cu", "Ag", "Cu"], "cell": [[7.1536, 0.0, 0.0], [0.0, 7.997968, 0.0], [1.758593, 0.866447, 18.300013]], "positions": [[3.564463, 0.92973, 14.139738], [5.346992, 2.421697, 15.271226], [3.558576, 4.010342, 15.807283], [3.557047, 1.567539, 16.694519], [5.343647, 3.21055, 17.535563], [7.162707, -0.077435, 0.014444], [1.795956, 1.500662, 0.774732], [3.581873, 3.141329, 1.605782], [3.570874, 0.707907, 2.484121], [1.795178, 2.299539, 3.053474], [1.789909, 7.939162, 4.208319], [5.356339, 2.543347, 13.011825], [3.567186, 4.130675, 12.454569], [3.570003, 1.703027, 11.590279], [5.357808, 3.348504, 10.737272], [1.781519, 0.936641, 10.01149], [3.567618, 2.548721, 9.182208], [5.360017, 4.154455, 8.351543], [1.783699, 1.741313, 7.627811], [3.57413, 3.354877, 6.761115], [3.590095, 0.949263, 5.918881], [1.785434, 2.417678, 5.318658], [5.351425, 4.92986, 14.141721], [7.13472, 6.426802, 15.286879], [5.347022, 8.010004, 15.818319], [5.34461, 5.570994, 16.702688], [7.133177, 7.215456, 17.560187], [1.796561, 3.925789, 0.005105], [3.580183, 5.511691, 0.795242], [5.372624, 7.150049, 1.659662], [5.370952, 4.718658, 2.444038], [3.575573, 6.281092, 3.102127], [3.66035, 3.841778, 4.107349], [7.144497, 6.535937, 13.025688], [5.35587, 8.126497, 12.464032], [5.357556, 5.698859, 11.59488], [7.150565, 7.34146, 10.755042], [3.567222, 4.936977, 9.990943], [5.35929, 6.535514, 9.203042], [7.162672, 8.14956, 8.385089], [3.579259, 5.734399, 7.603415], [5.361952, 7.395595, 6.86057], [5.362584, 4.901532, 5.860595], [3.704971, 6.623419, 5.349118], [7.138305, 0.929462, 14.139951], [1.769832, 2.422367, 15.270228], [7.135507, 4.010299, 15.805824], [7.1346, 1.566921, 16.694378], [1.769109, 3.210746, 17.535431], [3.584746, -0.077551, 0.01454], [5.373293, 1.49931, 0.771294], [7.162205, 3.140753, 1.607052], [7.170252, 0.708278, 2.486188], [5.369804, 2.295143, 3.041847], [5.365479, 8.033555, 4.16785], [1.779583, 2.542723, 13.01082], [7.14458, 4.13054, 12.454978], [7.143868, 1.702977, 11.59053], [1.781231, 3.349803, 10.739017], [5.358572, 0.93349, 10.003294], [7.150904, 2.548563, 9.182638], [1.783528, 4.155263, 8.344669], [5.360686, 1.747449, 7.634652], [7.149252, 3.355009, 6.761744], [7.134893, 0.949059, 5.918684], [5.362888, 2.484118, 5.330182], [1.774547, 4.931179, 14.141384], [3.558677, 6.426171, 15.283991], [1.770036, 8.010192, 15.816032], [1.770129, 5.571573, 16.702304], [3.555928, 7.215206, 17.554641], [5.374156, 3.92383, -0.004881], [7.165616, 5.511464, 0.795838], [1.794701, 7.140509, 1.651158], [1.794303, 4.699948, 2.497256], [7.16746, 6.280236, 3.103289], [7.073128, 3.839229, 4.107344], [3.568256, 6.535905, 13.023966], [1.778667, 8.127175, 12.468758], [1.779795, 5.701616, 11.592049], [3.565167, 7.341674, 10.754608], [7.149682, 4.936638, 9.990318], [1.782543, 6.536288, 9.173322], [3.557777, 8.149614, 8.38474], [7.142101, 5.734177, 7.603271], [1.784623, 7.39331, 6.761682], [1.786481, 4.985092, 5.57522], [7.020608, 6.622929, 5.349048]]}}, {"cell": "Σ5(210) tilt boundary with one Ag", "site": "in place of one Cu, 0.2 Å from site 1, with like sites only 2.27 Å apart, 10 neighbours at 2.36–2.76 Å and the next at 3.44", "energy_from_the_grain_eV": -0.095, "k_mesh": [5, 4, 2], "energy_eV": -584513.462040024, "stress_GPa": [[0.8125, -0.0015, -0.0461], [-0.0015, 1.1928, -0.1276], [-0.0461, -0.1276, -0.7539]], "total_site_moment_bohr_magnetons": 0.0, "start_made_by": "relaxation in the learned potential PET-OMat", "start_angstrom": {"symbols": ["Cu", "Cu", "Cu", "Cu", "Cu", "Cu", "Cu", "Cu", "Cu", "Cu", "Cu", "Cu", "Cu", "Cu", "Cu", "Cu", "Cu", "Cu", "Cu", "Cu", "Cu", "Cu", "Cu", "Ag", "Cu", "Cu", "Cu", "Cu", "Cu", "Cu", "Cu", "Cu", "Cu", "Cu", "Cu", "Cu", "Cu", "Cu", "Cu", "Cu", "Cu", "Cu", "Cu", "Cu", "Cu", "Cu", "Cu", "Cu", "Cu", "Cu", "Cu", "Cu", "Cu", "Cu", "Cu", "Cu", "Cu", "Cu", "Cu", "Cu", "Cu", "Cu", "Cu", "Cu", "Cu", "Cu", "Cu", "Cu", "Cu", "Cu", "Cu", "Cu", "Cu", "Cu", "Cu", "Cu", "Cu", "Cu", "Cu", "Cu", "Cu", "Cu", "Cu", "Cu", "Cu", "Cu", "Cu", "Cu"], "cell": [[7.1536, 0.0, 0.0], [0.0, 7.997968, 0.0], [1.758593, 0.866447, 18.300013]], "positions": [[3.563049, 0.931059, 14.134827], [5.322234, 2.583034, 15.268878], [3.558354, 4.165272, 15.854879], [3.557457, 1.757758, 16.748667], [5.352314, 3.357453, 17.564988], [7.163287, 0.081374, 0.058413], [1.797285, 1.657024, 0.81538], [3.58817, 3.297595, 1.64889], [3.581762, 0.860639, 2.553356], [1.795016, 2.450434, 3.071512], [1.791691, 7.969289, 4.202832], [5.323853, 2.424902, 12.992835], [3.566788, 4.015274, 12.425586], [3.568579, 1.555792, 11.563405], [5.356265, 3.208673, 10.716309], [1.783603, 0.801883, 9.974144], [3.570652, 2.402053, 9.156193], [5.365241, 4.012256, 8.339861], [1.784359, 1.599633, 7.59517], [3.572675, 3.242854, 6.75568], [3.573778, 0.812845, 5.861799], [1.786736, 2.401171, 5.331825], [5.304545, 4.892014, 14.100461], [7.135577, 6.637549, 15.170885], [5.277533, 8.21073, 15.891029], [5.322489, 5.705174, 16.734423], [7.132836, 7.373617, 17.602437], [1.797562, 4.0672, 0.051384], [3.583479, 5.649583, 0.806512], [5.373267, 7.303305, 1.664497], [5.371973, 4.857116, 2.539899], [3.582401, 6.442038, 3.067223], [3.581134, 3.9728, 4.201082], [7.145614, 6.331, 12.829181], [5.386686, 8.005984, 12.48693], [5.318789, 5.567228, 11.526322], [7.146295, 7.23684, 10.668032], [3.57009, 4.791775, 9.942867], [5.355702, 6.409378, 9.140526], [7.148085, 8.019488, 8.319016], [3.57147, 5.596563, 7.584879], [5.358928, 7.244433, 6.74643], [5.362708, 4.810255, 5.864959], [3.573521, 6.398559, 5.326321], [7.140728, 1.110709, 14.147965], [1.79342, 2.5846, 15.26842], [7.134851, 4.124751, 15.836733], [7.13399, 1.712939, 16.705579], [1.760952, 3.357012, 17.564662], [3.584946, 0.081203, 0.058173], [5.373697, 1.65227, 0.801565], [7.157616, 3.297454, 1.648006], [7.161413, 0.860227, 2.554185], [5.372414, 2.444797, 3.067707], [5.366083, 7.969922, 4.203108], [1.809926, 2.42476, 12.99246], [7.143407, 3.961146, 12.464223], [7.144753, 1.575681, 11.569122], [1.78276, 3.208803, 10.71649], [5.356148, 0.801734, 9.973866], [7.147352, 2.405621, 9.158992], [1.77785, 4.011582, 8.339334], [5.35942, 1.600349, 7.594778], [7.149102, 3.240965, 6.751827], [7.150467, 0.814675, 5.854362], [5.359077, 2.401054, 5.329834], [1.822649, 4.893609, 14.098992], [3.556325, 6.561878, 15.269245], [1.838779, 8.212531, 15.8914], [1.791786, 5.705238, 16.736915], [3.556258, 7.360974, 17.573368], [5.374302, 4.076473, 0.029446], [7.163999, 5.650409, 0.808728], [1.79524, 7.298513, 1.655559], [1.794297, 4.856101, 2.545289], [7.161712, 6.44209, 3.071914], [7.153434, 3.971386, 4.200831], [3.567989, 6.442593, 12.993782], [1.749353, 8.006129, 12.484426], [1.818785, 5.568105, 11.525114], [3.570008, 7.218488, 10.715468], [7.146912, 4.80307, 9.985025], [1.785964, 6.40974, 9.140554], [3.571395, 8.01354, 8.336861], [7.14919, 5.596557, 7.596441], [1.786009, 7.24397, 6.746035], [1.784592, 4.810374, 5.861368], [7.149003, 6.398771, 5.332764]]}, "relaxed_by_dft_angstrom": {"symbols": ["Cu", "Cu", "Cu", "Cu", "Cu", "Cu", "Cu", "Cu", "Cu", "Cu", "Cu", "Cu", "Cu", "Cu", "Cu", "Cu", "Cu", "Cu", "Cu", "Cu", "Cu", "Cu", "Cu", "Ag", "Cu", "Cu", "Cu", "Cu", "Cu", "Cu", "Cu", "Cu", "Cu", "Cu", "Cu", "Cu", "Cu", "Cu", "Cu", "Cu", "Cu", "Cu", "Cu", "Cu", "Cu", "Cu", "Cu", "Cu", "Cu", "Cu", "Cu", "Cu", "Cu", "Cu", "Cu", "Cu", "Cu", "Cu", "Cu", "Cu", "Cu", "Cu", "Cu", "Cu", "Cu", "Cu", "Cu", "Cu", "Cu", "Cu", "Cu", "Cu", "Cu", "Cu", "Cu", "Cu", "Cu", "Cu", "Cu", "Cu", "Cu", "Cu", "Cu", "Cu", "Cu", "Cu", "Cu", "Cu"], "cell": [[7.1536, 0.0, 0.0], [0.0, 7.997968, 0.0], [1.758593, 0.866447, 18.300013]], "positions": [[3.564281, 0.923577, 14.136906], [5.32509, 2.570155, 15.26816], [3.558963, 4.153901, 15.86674], [3.557178, 1.752846, 16.7496], [5.351976, 3.351841, 17.565828], [7.162923, 0.081249, 0.060394], [1.796066, 1.659578, 0.817201], [3.588287, 3.302258, 1.650012], [3.580668, 0.870118, 2.541624], [1.794601, 2.461485, 3.073669], [1.791433, 7.980315, 4.203847], [5.326108, 2.425034, 12.994119], [3.567025, 4.011772, 12.412092], [3.568399, 1.558835, 11.562835], [5.356869, 3.206588, 10.715088], [1.783606, 0.801467, 9.972273], [3.570802, 2.402436, 9.155197], [5.365671, 4.011609, 8.337471], [1.784264, 1.602248, 7.594638], [3.573022, 3.243711, 6.753488], [3.574158, 0.815575, 5.872609], [1.787804, 2.403534, 5.330445], [5.30037, 4.87842, 14.099397], [7.133843, 6.624532, 15.170562], [5.275542, 8.200896, 15.907349], [5.319882, 5.700241, 16.738747], [7.133462, 7.370031, 17.607095], [1.796833, 4.065351, 0.052546], [3.582292, 5.653315, 0.809604], [5.37323, 7.308538, 1.668548], [5.37111, 4.86587, 2.528625], [3.581415, 6.451892, 3.070582], [3.580326, 3.983135, 4.202588], [7.145608, 6.340399, 12.824797], [5.37783, 8.006517, 12.46498], [5.319705, 5.566183, 11.527417], [7.146476, 7.234841, 10.662035], [3.569852, 4.791112, 9.942892], [5.354572, 6.409051, 9.139637], [7.148495, 8.019194, 8.314745], [3.571759, 5.598503, 7.585066], [5.359312, 7.245288, 6.743679], [5.363152, 4.813491, 5.875315], [3.573872, 6.40117, 5.325762], [7.140652, 1.099435, 14.144875], [1.791918, 2.572001, 15.268238], [7.135023, 4.112587, 15.85425], [7.134438, 1.705665, 16.706659], [1.760977, 3.352069, 17.565889], [3.584668, 0.081041, 0.061628], [5.373488, 1.656279, 0.803254], [7.156172, 3.302086, 1.650403], [7.16124, 0.869698, 2.544214], [5.371303, 2.453589, 3.070949], [5.365013, 7.979911, 4.205087], [1.808782, 2.424818, 12.99448], [7.144443, 3.965467, 12.450266], [7.145451, 1.574495, 11.570625], [1.781987, 3.206484, 10.715063], [5.356379, 0.801563, 9.972171], [7.147494, 2.405181, 9.157834], [1.777413, 4.011466, 8.337054], [5.359787, 1.602452, 7.594063], [7.149738, 3.242389, 6.748728], [7.150927, 0.817599, 5.863803], [5.359512, 2.404478, 5.329268], [1.826629, 4.881157, 14.098963], [3.558345, 6.550649, 15.26868], [1.840845, 8.201555, 15.903357], [1.794442, 5.700326, 16.737499], [3.555645, 7.355936, 17.576791], [5.374132, 4.076966, 0.031217], [7.164011, 5.653412, 0.810645], [1.794319, 7.303701, 1.658407], [1.79422, 4.865612, 2.532966], [7.16129, 6.450909, 3.07462], [7.152995, 3.982041, 4.202242], [3.568095, 6.437999, 12.995385], [1.758127, 8.006663, 12.46552], [1.817868, 5.56674, 11.526505], [3.569845, 7.216442, 10.714273], [7.146848, 4.802486, 9.98339], [1.787053, 6.409398, 9.138876], [3.571552, 8.013888, 8.333737], [7.149082, 5.599424, 7.596484], [1.786556, 7.24559, 6.742442], [1.785143, 4.812905, 5.873125], [7.150206, 6.401037, 5.33151]]}}, {"cell": "clean Σ9(221) tilt boundary", "dft_version": "0.2.0", "k_mesh": [4, 4, 2], "energy_eV": -636592.3994712739, "stress_GPa": [[0.9708, -0.0, -0.0], [-0.0, -0.3315, -0.0619], [-0.0, -0.0619, -0.0917]], "total_site_moment_bohr_magnetons": 0.0, "start_made_by": "relaxation in the learned potential PET-OMat", "start_angstrom": {"symbols": ["Cu", "Cu", "Cu", "Cu", "Cu", "Cu", "Cu", "Cu", "Cu", "Cu", "Cu", "Cu", "Cu", "Cu", "Cu", "Cu", "Cu", "Cu", "Cu", "Cu", "Cu", "Cu", "Cu", "Cu", "Cu", "Cu", "Cu", "Cu", "Cu", "Cu", "Cu", "Cu", "Cu", "Cu", "Cu", "Cu", "Cu", "Cu", "Cu", "Cu", "Cu", "Cu", "Cu", "Cu", "Cu", "Cu", "Cu", "Cu", "Cu", "Cu", "Cu", "Cu", "Cu", "Cu", "Cu", "Cu", "Cu", "Cu", "Cu", "Cu", "Cu", "Cu", "Cu", "Cu", "Cu", "Cu", "Cu", "Cu", "Cu", "Cu", "Cu", "Cu", "Cu", "Cu", "Cu", "Cu", "Cu", "Cu", "Cu", "Cu", "Cu", "Cu", "Cu", "Cu", "Cu", "Cu", "Cu", "Cu", "Cu", "Cu", "Cu", "Cu", "Cu", "Cu", "Cu", "Cu"], "cell": [[7.587539, -0.0, -0.0], [-0.0, 7.587539, -0.0], [-0.0, 2.402721, 19.598203]], "positions": [[5.68812, 9.375625, 15.15162], [6.95271, 3.921961, 15.783178], [5.68812, 6.052104, 16.300645], [6.95271, 8.132839, 16.919518], [5.68812, 2.650113, 17.546011], [6.95271, 4.77967, 18.116128], [5.68812, 6.873918, 18.711357], [6.95271, 8.972831, 19.317715], [0.629761, 1.107482, 0.306869], [1.894351, 3.206395, 0.913228], [0.629761, 5.300643, 1.508456], [1.894351, 7.430201, 2.078573], [0.629761, 1.947474, 2.705067], [1.894351, 4.02821, 3.323939], [0.629761, 6.158352, 3.841406], [1.894351, 0.704688, 4.472964], [6.95271, 7.332763, 14.467547], [6.95271, 3.095107, 13.490438], [5.68812, 5.159107, 13.942937], [0.629761, 6.926762, 12.363475], [6.95271, 8.973816, 11.868933], [0.629761, 3.618457, 11.425226], [6.95271, 5.651525, 10.679329], [0.629761, 7.741264, 10.023437], [6.95271, 2.33905, 9.601147], [0.629761, 4.428788, 8.945255], [6.95271, 6.461857, 8.199358], [0.629761, 1.106497, 7.755652], [6.95271, 3.153552, 7.26111], [1.894351, 4.921206, 5.681647], [0.629761, 6.985206, 6.134146], [0.629761, 2.74755, 5.157038], [0.629761, 9.375625, 15.15162], [1.894351, 3.921961, 15.783178], [0.629761, 6.052104, 16.300645], [1.894351, 8.132839, 16.919518], [0.629761, 2.650113, 17.546011], [1.894351, 4.77967, 18.116128], [0.629761, 6.873918, 18.711357], [1.894351, 8.972831, 19.317715], [3.15894, 1.107482, 0.306869], [4.42353, 3.206395, 0.913228], [3.15894, 5.300643, 1.508456], [4.42353, 7.430201, 2.078573], [3.15894, 1.947474, 2.705067], [4.42353, 4.02821, 3.323939], [3.15894, 6.158352, 3.841406], [4.42353, 0.704688, 4.472964], [1.894351, 7.332763, 14.467547], [1.894351, 3.095107, 13.490438], [0.629761, 5.159107, 13.942937], [3.15894, 6.926762, 12.363475], [1.894351, 8.973816, 11.868933], [3.15894, 3.618457, 11.425226], [1.894351, 5.651525, 10.679329], [3.15894, 7.741264, 10.023437], [1.894351, 2.33905, 9.601147], [3.15894, 4.428788, 8.945255], [1.894351, 6.461857, 8.199358], [3.15894, 1.106497, 7.755652], [1.894351, 3.153552, 7.26111], [4.42353, 4.921206, 5.681647], [3.15894, 6.985206, 6.134146], [3.15894, 2.74755, 5.157038], [3.15894, 9.375625, 15.15162], [4.42353, 3.921961, 15.783178], [3.15894, 6.052104, 16.300645], [4.42353, 8.132839, 16.919518], [3.15894, 2.650113, 17.546011], [4.42353, 4.77967, 18.116128], [3.15894, 6.873918, 18.711357], [4.42353, 8.972831, 19.317715], [5.68812, 1.107482, 0.306869], [6.95271, 3.206395, 0.913228], [5.68812, 5.300643, 1.508456], [6.95271, 7.430201, 2.078573], [5.68812, 1.947474, 2.705067], [6.95271, 4.02821, 3.323939], [5.68812, 6.158352, 3.841406], [6.95271, 0.704688, 4.472964], [4.42353, 7.332763, 14.467547], [4.42353, 3.095107, 13.490438], [3.15894, 5.159107, 13.942937], [5.68812, 6.926762, 12.363475], [4.42353, 8.973816, 11.868933], [5.68812, 3.618457, 11.425226], [4.42353, 5.651525, 10.679329], [5.68812, 7.741264, 10.023437], [4.42353, 2.33905, 9.601147], [5.68812, 4.428788, 8.945255], [4.42353, 6.461857, 8.199358], [5.68812, 1.106497, 7.755652], [4.42353, 3.153552, 7.26111], [6.95271, 4.921206, 5.681647], [5.68812, 6.985206, 6.134146], [5.68812, 2.74755, 5.157038]]}, "relaxed_by_dft_angstrom": {"symbols": ["Cu", "Cu", "Cu", "Cu", "Cu", "Cu", "Cu", "Cu", "Cu", "Cu", "Cu", "Cu", "Cu", "Cu", "Cu", "Cu", "Cu", "Cu", "Cu", "Cu", "Cu", "Cu", "Cu", "Cu", "Cu", "Cu", "Cu", "Cu", "Cu", "Cu", "Cu", "Cu", "Cu", "Cu", "Cu", "Cu", "Cu", "Cu", "Cu", "Cu", "Cu", "Cu", "Cu", "Cu", "Cu", "Cu", "Cu", "Cu", "Cu", "Cu", "Cu", "Cu", "Cu", "Cu", "Cu", "Cu", "Cu", "Cu", "Cu", "Cu", "Cu", "Cu", "Cu", "Cu", "Cu", "Cu", "Cu", "Cu", "Cu", "Cu", "Cu", "Cu", "Cu", "Cu", "Cu", "Cu", "Cu", "Cu", "Cu", "Cu", "Cu", "Cu", "Cu", "Cu", "Cu", "Cu", "Cu", "Cu", "Cu", "Cu", "Cu", "Cu", "Cu", "Cu", "Cu", "Cu"], "cell": [[7.587539, 0.0, 0.0], [0.0, 7.587539, 0.0], [0.0, 2.402721, 19.598203]], "positions": [[5.68812, 9.375625, 15.15162], [6.95271, 3.921961, 15.783178], [5.68812, 6.052104, 16.300645], [6.95271, 8.132839, 16.919518], [5.68812, 2.650113, 17.546011], [6.95271, 4.77967, 18.116128], [5.68812, 6.873918, 18.711357], [6.95271, 8.972831, 19.317715], [0.629761, 1.107482, 0.306869], [1.894351, 3.206395, 0.913228], [0.629761, 5.300643, 1.508456], [1.894351, 7.430201, 2.078573], [0.629761, 1.947474, 2.705067], [1.894351, 4.02821, 3.323939], [0.629761, 6.158352, 3.841406], [1.894351, 0.704688, 4.472964], [6.95271, 7.332763, 14.467547], [6.95271, 3.095107, 13.490438], [5.68812, 5.159107, 13.942937], [0.629761, 6.926762, 12.363475], [6.95271, 8.973816, 11.868933], [0.629761, 3.618457, 11.425226], [6.95271, 5.651525, 10.679329], [0.629761, 7.741264, 10.023437], [6.95271, 2.33905, 9.601147], [0.629761, 4.428788, 8.945255], [6.95271, 6.461857, 8.199358], [0.629761, 1.106497, 7.755652], [6.95271, 3.153552, 7.26111], [1.894351, 4.921206, 5.681647], [0.629761, 6.985206, 6.134146], [0.629761, 2.74755, 5.157038], [0.629761, 9.375625, 15.15162], [1.894351, 3.921961, 15.783178], [0.629761, 6.052104, 16.300645], [1.894351, 8.132839, 16.919518], [0.629761, 2.650113, 17.546011], [1.894351, 4.77967, 18.116128], [0.629761, 6.873918, 18.711357], [1.894351, 8.972831, 19.317715], [3.15894, 1.107482, 0.306869], [4.42353, 3.206395, 0.913228], [3.15894, 5.300643, 1.508456], [4.42353, 7.430201, 2.078573], [3.15894, 1.947474, 2.705067], [4.42353, 4.02821, 3.323939], [3.15894, 6.158352, 3.841406], [4.42353, 0.704688, 4.472964], [1.894351, 7.332763, 14.467547], [1.894351, 3.095107, 13.490438], [0.629761, 5.159107, 13.942937], [3.15894, 6.926762, 12.363475], [1.894351, 8.973816, 11.868933], [3.15894, 3.618457, 11.425226], [1.894351, 5.651525, 10.679329], [3.15894, 7.741264, 10.023437], [1.894351, 2.33905, 9.601147], [3.15894, 4.428788, 8.945255], [1.894351, 6.461857, 8.199358], [3.15894, 1.106497, 7.755652], [1.894351, 3.153552, 7.26111], [4.42353, 4.921206, 5.681647], [3.15894, 6.985206, 6.134146], [3.15894, 2.74755, 5.157038], [3.15894, 9.375625, 15.15162], [4.42353, 3.921961, 15.783178], [3.15894, 6.052104, 16.300645], [4.42353, 8.132839, 16.919518], [3.15894, 2.650113, 17.546011], [4.42353, 4.77967, 18.116128], [3.15894, 6.873918, 18.711357], [4.42353, 8.972831, 19.317715], [5.68812, 1.107482, 0.306869], [6.95271, 3.206395, 0.913228], [5.68812, 5.300643, 1.508456], [6.95271, 7.430201, 2.078573], [5.68812, 1.947474, 2.705067], [6.95271, 4.02821, 3.323939], [5.68812, 6.158352, 3.841406], [6.95271, 0.704688, 4.472964], [4.42353, 7.332763, 14.467547], [4.42353, 3.095107, 13.490438], [3.15894, 5.159107, 13.942937], [5.68812, 6.926762, 12.363475], [4.42353, 8.973816, 11.868933], [5.68812, 3.618457, 11.425226], [4.42353, 5.651525, 10.679329], [5.68812, 7.741264, 10.023437], [4.42353, 2.33905, 9.601147], [5.68812, 4.428788, 8.945255], [4.42353, 6.461857, 8.199358], [5.68812, 1.106497, 7.755652], [4.42353, 3.153552, 7.26111], [6.95271, 4.921206, 5.681647], [5.68812, 6.985206, 6.134146], [5.68812, 2.74755, 5.157038]]}}, {"cell": "Σ9(221) tilt boundary with one Ag", "site": "in place of one Cu, 0.2 Å from site 3, with like sites only 2.53 Å apart, 11 neighbours at 2.44–2.85 Å and the next at 3.34", "energy_from_the_grain_eV": -0.251, "k_mesh": [4, 4, 2], "energy_eV": -637564.8060145471, "stress_GPa": [[0.2619, -0.0, -0.0], [-0.0, -1.1721, -0.1935], [-0.0, -0.1935, -0.8463]], "total_site_moment_bohr_magnetons": 0.0, "start_made_by": "relaxation in the learned potential PET-OMat", "start_angstrom": {"symbols": ["Cu", "Cu", "Cu", "Cu", "Cu", "Cu", "Cu", "Cu", "Cu", "Cu", "Cu", "Cu", "Cu", "Cu", "Cu", "Cu", "Cu", "Cu", "Cu", "Cu", "Cu", "Cu", "Cu", "Cu", "Cu", "Cu", "Cu", "Cu", "Cu", "Cu", "Cu", "Cu", "Cu", "Cu", "Cu", "Cu", "Cu", "Cu", "Cu", "Cu", "Cu", "Cu", "Cu", "Cu", "Cu", "Cu", "Cu", "Cu", "Cu", "Cu", "Cu", "Cu", "Cu", "Cu", "Cu", "Cu", "Cu", "Cu", "Cu", "Cu", "Cu", "Cu", "Cu", "Cu", "Cu", "Cu", "Cu", "Cu", "Cu", "Cu", "Cu", "Cu", "Cu", "Cu", "Cu", "Cu", "Cu", "Cu", "Cu", "Cu", "Cu", "Cu", "Cu", "Cu", "Ag", "Cu", "Cu", "Cu", "Cu", "Cu", "Cu", "Cu", "Cu", "Cu", "Cu", "Cu"], "cell": [[7.587539, 0.0, 0.0], [0.0, 7.587539, 0.0], [0.0, 2.402721, 19.598203]], "positions": [[5.677159, 9.412153, 15.138482], [6.957747, 3.929404, 15.815969], [5.693105, 6.100617, 16.349269], [6.953945, 8.173139, 16.910512], [5.690691, 2.672441, 17.568696], [6.955541, 4.807948, 18.132337], [5.689973, 6.913429, 18.725112], [6.954581, 8.998232, 19.328821], [0.630705, 1.131807, 0.318937], [1.894507, 3.236872, 0.914932], [0.630705, 5.325976, 1.511798], [1.894775, 7.449796, 2.090331], [0.630705, 1.973337, 2.69956], [1.895015, 4.058169, 3.323645], [0.630705, 6.169912, 3.852339], [1.89497, 0.727433, 4.468334], [6.957695, 7.384415, 14.424973], [6.945668, 3.124293, 13.480424], [5.719982, 5.20271, 14.078741], [0.630705, 6.811921, 12.321656], [7.001126, 8.912011, 11.917892], [0.630705, 3.593788, 11.414085], [6.967449, 5.596767, 10.577831], [0.630705, 7.710479, 10.025889], [6.949624, 2.311247, 9.627114], [0.630705, 4.366098, 8.864629], [6.955223, 6.428094, 8.168757], [0.630705, 1.070447, 7.791477], [6.951197, 3.074147, 7.223057], [1.895757, 4.929207, 5.71981], [0.630705, 7.007548, 6.121477], [0.630705, 2.776135, 5.123162], [0.630705, 9.411931, 15.145136], [1.891201, 3.929404, 15.815969], [0.630705, 6.090296, 16.303565], [1.895003, 8.173139, 16.910512], [0.630705, 2.671292, 17.565705], [1.893408, 4.807948, 18.132337], [0.630705, 6.908161, 18.707016], [1.894367, 8.998232, 19.328821], [3.158333, 1.132073, 0.323386], [4.424474, 3.239107, 0.925545], [3.159448, 5.328694, 1.518299], [4.424474, 7.451267, 2.093245], [3.159289, 1.973661, 2.702236], [4.424474, 4.059653, 3.328078], [3.159682, 6.171788, 3.856078], [4.424474, 0.727887, 4.46986], [1.891254, 7.384415, 14.424973], [1.903281, 3.124293, 13.480424], [0.630705, 5.167003, 13.998301], [3.121885, 6.736141, 12.328173], [1.847823, 8.912011, 11.917892], [3.15028, 3.641927, 11.417428], [1.8815, 5.596767, 10.577831], [3.149192, 7.700397, 10.035792], [1.899324, 2.311247, 9.627114], [3.160164, 4.373786, 8.872263], [1.893726, 6.428094, 8.168757], [3.160022, 1.067451, 7.801866], [1.897751, 3.074147, 7.223057], [4.424474, 4.930265, 5.723907], [3.159961, 7.010292, 6.125038], [3.16017, 2.776628, 5.122587], [3.17179, 9.412153, 15.138482], [4.424474, 3.955941, 15.858607], [3.155843, 6.100617, 16.349269], [4.424474, 8.17558, 16.922173], [3.158258, 2.672441, 17.568696], [4.424474, 4.81327, 18.156488], [3.158976, 6.913429, 18.725112], [4.424474, 9.001931, 19.333759], [5.690615, 1.132073, 0.323386], [6.954441, 3.236872, 0.914932], [5.6895, 5.328694, 1.518299], [6.954173, 7.449796, 2.090331], [5.68966, 1.973661, 2.702236], [6.953933, 4.058169, 3.323645], [5.689267, 6.171788, 3.856078], [6.953979, 0.727433, 4.468334], [4.424474, 7.342599, 14.456089], [4.424474, 3.281752, 13.545457], [3.128967, 5.20271, 14.078741], [5.727064, 6.736141, 12.328173], [4.424474, 8.919785, 12.090215], [5.698668, 3.641927, 11.417428], [4.424474, 5.610065, 10.583125], [5.699756, 7.700397, 10.035792], [4.424474, 2.316405, 9.622705], [5.688784, 4.373786, 8.872263], [4.424474, 6.432482, 8.17379], [5.688926, 1.067451, 7.801866], [4.424474, 3.074228, 7.224674], [6.953191, 4.929207, 5.71981], [5.688987, 7.010292, 6.125038], [5.688778, 2.776628, 5.122587]]}, "relaxed_by_dft_angstrom": {"symbols": ["Cu", "Cu", "Cu", "Cu", "Cu", "Cu", "Cu", "Cu", "Cu", "Cu", "Cu", "Cu", "Cu", "Cu", "Cu", "Cu", "Cu", "Cu", "Cu", "Cu", "Cu", "Cu", "Cu", "Cu", "Cu", "Cu", "Cu", "Cu", "Cu", "Cu", "Cu", "Cu", "Cu", "Cu", "Cu", "Cu", "Cu", "Cu", "Cu", "Cu", "Cu", "Cu", "Cu", "Cu", "Cu", "Cu", "Cu", "Cu", "Cu", "Cu", "Cu", "Cu", "Cu", "Cu", "Cu", "Cu", "Cu", "Cu", "Cu", "Cu", "Cu", "Cu", "Cu", "Cu", "Cu", "Cu", "Cu", "Cu", "Cu", "Cu", "Cu", "Cu", "Cu", "Cu", "Cu", "Cu", "Cu", "Cu", "Cu", "Cu", "Cu", "Cu", "Cu", "Cu", "Ag", "Cu", "Cu", "Cu", "Cu", "Cu", "Cu", "Cu", "Cu", "Cu", "Cu", "Cu"], "cell": [[7.587539, 0.0, 0.0], [0.0, 7.587539, 0.0], [0.0, 2.402721, 19.598203]], "positions": [[5.677927, 9.417778, 15.138475], [6.957386, 3.931364, 15.813219], [5.692731, 6.101492, 16.348408], [6.954117, 8.177999, 16.91161], [5.69076, 2.674813, 17.565136], [6.955311, 4.810262, 18.133586], [5.690028, 6.915069, 18.722322], [6.954535, 9.001368, 19.329445], [0.630705, 1.130955, 0.317241], [1.894631, 3.235559, 0.916699], [0.630705, 5.325781, 1.508858], [1.894667, 7.450002, 2.092781], [0.630705, 1.969854, 2.700975], [1.89518, 4.058839, 3.319706], [0.630705, 6.171285, 3.853366], [1.895174, 0.723228, 4.471515], [6.957829, 7.382216, 14.439909], [6.946976, 3.131075, 13.475385], [5.719227, 5.205742, 14.080058], [0.630705, 6.822749, 12.329855], [7.002802, 8.919015, 11.907061], [0.630705, 3.583781, 11.399399], [6.967687, 5.596224, 10.588355], [0.630705, 7.707356, 10.028291], [6.949792, 2.304479, 9.616744], [0.630705, 4.36456, 8.874109], [6.954825, 6.427582, 8.17967], [0.630705, 1.0664, 7.792288], [6.951204, 3.075957, 7.224319], [1.89574, 4.923107, 5.706885], [0.630705, 6.996803, 6.126932], [0.630705, 2.778548, 5.11717], [0.630705, 9.417743, 15.144206], [1.891562, 3.931364, 15.813219], [0.630705, 6.089933, 16.306958], [1.894832, 8.177999, 16.91161], [0.630705, 2.674187, 17.562234], [1.893637, 4.810262, 18.133586], [0.630705, 6.91004, 18.706216], [1.894413, 9.001368, 19.329445], [3.158547, 1.131147, 0.321523], [4.424474, 3.237869, 0.926773], [3.159584, 5.328537, 1.51457], [4.424474, 7.451379, 2.09492], [3.159409, 1.970113, 2.703299], [4.424474, 4.060355, 3.323892], [3.15979, 6.172755, 3.856245], [4.424474, 0.723247, 4.472503], [1.89112, 7.382216, 14.439909], [1.901972, 3.131075, 13.475385], [0.630705, 5.172635, 14.004225], [3.11703, 6.743325, 12.335218], [1.846147, 8.919015, 11.907061], [3.148929, 3.633473, 11.403826], [1.881262, 5.596224, 10.588355], [3.148157, 7.697881, 10.036143], [1.899157, 2.304479, 9.616744], [3.160456, 4.37246, 8.882459], [1.894123, 6.427582, 8.17967], [3.160551, 1.06391, 7.800087], [1.897745, 3.075957, 7.224319], [4.424474, 4.923902, 5.710498], [3.160197, 6.9985, 6.129797], [3.160518, 2.778804, 5.117189], [3.171022, 9.417778, 15.138475], [4.424474, 3.958125, 15.855777], [3.156218, 6.101492, 16.348408], [4.424474, 8.180435, 16.922142], [3.158188, 2.674813, 17.565136], [4.424474, 4.815493, 18.156676], [3.158921, 6.915069, 18.722322], [4.424474, 9.00424, 19.333535], [5.690402, 1.131147, 0.321523], [6.954317, 3.235559, 0.916699], [5.689365, 5.328537, 1.51457], [6.954282, 7.450002, 2.092781], [5.68954, 1.970113, 2.703299], [6.953768, 4.058839, 3.319706], [5.689158, 6.172755, 3.856245], [6.953775, 0.723228, 4.471515], [4.424474, 7.343371, 14.464465], [4.424474, 3.288734, 13.542871], [3.129721, 5.205742, 14.080058], [5.731919, 6.743325, 12.335218], [4.424474, 8.922057, 12.086429], [5.70002, 3.633473, 11.403826], [4.424474, 5.61084, 10.595934], [5.700791, 7.697881, 10.036143], [4.424474, 2.310036, 9.614876], [5.688493, 4.37246, 8.882459], [4.424474, 6.431553, 8.185176], [5.688398, 1.06391, 7.800087], [4.424474, 3.076677, 7.226733], [6.953209, 4.923107, 5.706885], [5.688752, 6.9985, 6.129797], [5.688431, 2.778804, 5.117189]]}}, {"cell": "Σ9(221) tilt boundary with one Ag", "site": "in place of one Cu, 0.1 Å from site 6, with like sites only 2.53 Å apart, 12 neighbours at 2.55–2.85 Å and the next at 3.25", "energy_from_the_grain_eV": -0.229, "k_mesh": [4, 4, 2], "energy_eV": -637564.7769934915, "stress_GPa": [[0.1017, -0.0, -0.0], [-0.0, -0.7948, 0.2127], [-0.0, 0.2127, -1.0656]], "total_site_moment_bohr_magnetons": 0.0, "start_made_by": "relaxation in the learned potential PET-OMat", "start_angstrom": {"symbols": ["Cu", "Cu", "Cu", "Cu", "Cu", "Cu", "Cu", "Cu", "Cu", "Cu", "Cu", "Cu", "Cu", "Cu", "Cu", "Cu", "Cu", "Cu", "Cu", "Cu", "Cu", "Cu", "Cu", "Cu", "Cu", "Cu", "Cu", "Cu", "Cu", "Cu", "Cu", "Cu", "Cu", "Cu", "Cu", "Cu", "Cu", "Cu", "Cu", "Cu", "Cu", "Cu", "Cu", "Cu", "Cu", "Cu", "Cu", "Cu", "Cu", "Cu", "Cu", "Cu", "Cu", "Cu", "Cu", "Cu", "Cu", "Cu", "Cu", "Cu", "Cu", "Cu", "Cu", "Cu", "Cu", "Cu", "Cu", "Cu", "Cu", "Cu", "Cu", "Cu", "Cu", "Cu", "Cu", "Cu", "Cu", "Cu", "Cu", "Cu", "Cu", "Cu", "Cu", "Cu", "Cu", "Ag", "Cu", "Cu", "Cu", "Cu", "Cu", "Cu", "Cu", "Cu", "Cu", "Cu"], "cell": [[7.587539, 0.0, 0.0], [0.0, 7.587539, 0.0], [0.0, 2.402721, 19.598203]], "positions": [[5.689064, 9.34447, 15.201765], [6.956436, 3.905465, 15.816904], [5.689064, 6.041713, 16.314894], [6.953727, 8.108687, 16.949319], [5.689064, 2.636022, 17.571692], [6.95382, 4.772085, 18.132531], [5.689064, 6.861929, 18.731105], [6.954183, 8.962927, 19.335173], [0.631249, 1.103247, 0.31691], [1.895295, 3.201003, 0.922448], [0.630375, 5.295293, 1.519394], [1.895295, 7.42973, 2.084583], [0.630753, 1.950296, 2.708035], [1.895295, 4.030022, 3.329244], [0.630577, 6.162638, 3.841675], [1.895295, 0.714238, 4.467181], [6.952148, 7.318886, 14.463692], [6.993122, 3.020686, 13.565715], [5.689064, 5.124587, 13.986797], [0.638032, 6.910479, 12.360899], [6.962742, 8.949777, 11.874114], [0.673362, 3.660377, 11.455335], [6.987949, 5.753821, 10.587722], [0.643359, 7.798159, 10.00818], [6.965492, 2.36829, 9.585533], [0.629698, 4.45513, 8.921081], [6.957224, 6.511121, 8.175027], [0.63514, 1.134079, 7.73418], [6.956761, 3.170237, 7.248588], [1.895295, 4.935728, 5.677043], [0.634049, 7.002198, 6.123165], [0.6318, 2.753995, 5.156721], [0.640396, 9.336693, 15.207875], [1.895295, 3.907985, 15.800551], [0.628674, 6.038375, 16.304128], [1.895295, 8.102428, 16.954327], [0.632922, 2.635885, 17.570307], [1.895295, 4.772238, 18.124782], [0.629819, 6.859284, 18.729905], [1.895295, 8.961336, 19.336235], [3.15934, 1.103247, 0.31691], [4.424756, 3.201379, 0.92525], [3.160214, 5.295293, 1.519394], [4.424214, 7.430194, 2.084976], [3.159837, 1.950296, 2.708035], [4.424424, 4.029897, 3.331856], [3.160012, 6.162638, 3.841675], [4.423646, 0.714168, 4.469151], [1.895295, 7.308991, 14.472467], [1.895295, 3.052394, 13.529397], [0.627568, 5.134493, 13.94324], [3.152557, 6.910479, 12.360899], [1.895295, 8.978907, 11.865914], [3.117227, 3.660377, 11.455335], [1.895295, 5.689706, 10.639795], [3.14723, 7.798159, 10.00818], [1.895295, 2.383316, 9.600622], [3.160891, 4.45513, 8.921081], [1.895295, 6.493157, 8.187792], [3.155449, 1.134079, 7.73418], [1.895295, 3.175567, 7.253447], [4.424465, 4.938024, 5.680495], [3.156541, 7.002198, 6.123165], [3.158789, 2.753995, 5.156721], [3.150193, 9.336693, 15.207875], [4.421693, 3.905465, 15.816904], [3.161916, 6.038375, 16.304128], [4.424401, 8.108687, 16.949319], [3.157667, 2.635885, 17.570307], [4.424308, 4.772085, 18.132531], [3.16077, 6.859284, 18.729905], [4.423946, 8.962927, 19.335173], [5.689064, 1.102886, 0.319061], [6.953372, 3.201379, 0.92525], [5.689064, 5.296034, 1.51956], [6.953915, 7.430194, 2.084976], [5.689064, 1.95004, 2.709919], [6.953704, 4.029897, 3.331856], [5.689064, 6.16257, 3.841324], [6.954482, 0.714168, 4.469151], [4.42598, 7.318886, 14.463692], [4.385006, 3.020686, 13.565715], [3.163021, 5.134493, 13.94324], [5.689064, 6.877799, 12.354291], [4.415386, 8.949777, 11.874114], [5.689064, 3.744237, 11.49767], [4.390179, 5.753821, 10.587722], [5.689064, 7.802059, 10.010099], [4.412636, 2.36829, 9.585533], [5.689064, 4.48133, 8.879004], [4.420904, 6.511121, 8.175027], [5.689064, 1.136531, 7.732701], [4.421367, 3.170237, 7.248588], [6.953663, 4.938024, 5.680495], [5.689064, 7.003567, 6.121173], [5.689064, 2.754045, 5.157787]]}, "relaxed_by_dft_angstrom": {"symbols": ["Cu", "Cu", "Cu", "Cu", "Cu", "Cu", "Cu", "Cu", "Cu", "Cu", "Cu", "Cu", "Cu", "Cu", "Cu", "Cu", "Cu", "Cu", "Cu", "Cu", "Cu", "Cu", "Cu", "Cu", "Cu", "Cu", "Cu", "Cu", "Cu", "Cu", "Cu", "Cu", "Cu", "Cu", "Cu", "Cu", "Cu", "Cu", "Cu", "Cu", "Cu", "Cu", "Cu", "Cu", "Cu", "Cu", "Cu", "Cu", "Cu", "Cu", "Cu", "Cu", "Cu", "Cu", "Cu", "Cu", "Cu", "Cu", "Cu", "Cu", "Cu", "Cu", "Cu", "Cu", "Cu", "Cu", "Cu", "Cu", "Cu", "Cu", "Cu", "Cu", "Cu", "Cu", "Cu", "Cu", "Cu", "Cu", "Cu", "Cu", "Cu", "Cu", "Cu", "Cu", "Cu", "Ag", "Cu", "Cu", "Cu", "Cu", "Cu", "Cu", "Cu", "Cu", "Cu", "Cu"], "cell": [[7.587539, 0.0, 0.0], [0.0, 7.587539, 0.0], [0.0, 2.402721, 19.598203]], "positions": [[5.689064, 9.34447, 15.201765], [6.956436, 3.905465, 15.816904], [5.689064, 6.041713, 16.314894], [6.953727, 8.108687, 16.949319], [5.689064, 2.636022, 17.571692], [6.95382, 4.772085, 18.132531], [5.689064, 6.861929, 18.731105], [6.954183, 8.962927, 19.335173], [0.631249, 1.103247, 0.31691], [1.895295, 3.201003, 0.922448], [0.630375, 5.295293, 1.519394], [1.895295, 7.42973, 2.084583], [0.630753, 1.950296, 2.708035], [1.895295, 4.030022, 3.329244], [0.630577, 6.162638, 3.841675], [1.895295, 0.714238, 4.467181], [6.952148, 7.318886, 14.463692], [6.993122, 3.020686, 13.565715], [5.689064, 5.124587, 13.986797], [0.638032, 6.910479, 12.360899], [6.962742, 8.949777, 11.874114], [0.673362, 3.660377, 11.455335], [6.987949, 5.753821, 10.587722], [0.643359, 7.798159, 10.00818], [6.965492, 2.36829, 9.585533], [0.629698, 4.45513, 8.921081], [6.957224, 6.511121, 8.175027], [0.63514, 1.134079, 7.73418], [6.956761, 3.170237, 7.248588], [1.895295, 4.935728, 5.677043], [0.634049, 7.002198, 6.123165], [0.6318, 2.753995, 5.156721], [0.640396, 9.336693, 15.207875], [1.895295, 3.907985, 15.800551], [0.628674, 6.038375, 16.304128], [1.895295, 8.102428, 16.954327], [0.632922, 2.635885, 17.570307], [1.895295, 4.772238, 18.124782], [0.629819, 6.859284, 18.729905], [1.895295, 8.961336, 19.336235], [3.15934, 1.103247, 0.31691], [4.424756, 3.201379, 0.92525], [3.160214, 5.295293, 1.519394], [4.424214, 7.430194, 2.084976], [3.159837, 1.950296, 2.708035], [4.424424, 4.029897, 3.331856], [3.160012, 6.162638, 3.841675], [4.423646, 0.714168, 4.469151], [1.895295, 7.308991, 14.472467], [1.895295, 3.052394, 13.529397], [0.627568, 5.134493, 13.94324], [3.152557, 6.910479, 12.360899], [1.895295, 8.978907, 11.865914], [3.117227, 3.660377, 11.455335], [1.895295, 5.689706, 10.639795], [3.14723, 7.798159, 10.00818], [1.895295, 2.383316, 9.600622], [3.160891, 4.45513, 8.921081], [1.895295, 6.493157, 8.187792], [3.155449, 1.134079, 7.73418], [1.895295, 3.175567, 7.253447], [4.424465, 4.938024, 5.680495], [3.156541, 7.002198, 6.123165], [3.158789, 2.753995, 5.156721], [3.150193, 9.336693, 15.207875], [4.421693, 3.905465, 15.816904], [3.161916, 6.038375, 16.304128], [4.424401, 8.108687, 16.949319], [3.157667, 2.635885, 17.570307], [4.424308, 4.772085, 18.132531], [3.16077, 6.859284, 18.729905], [4.423946, 8.962927, 19.335173], [5.689064, 1.102886, 0.319061], [6.953372, 3.201379, 0.92525], [5.689064, 5.296034, 1.51956], [6.953915, 7.430194, 2.084976], [5.689064, 1.95004, 2.709919], [6.953704, 4.029897, 3.331856], [5.689064, 6.16257, 3.841324], [6.954482, 0.714168, 4.469151], [4.42598, 7.318886, 14.463692], [4.385006, 3.020686, 13.565715], [3.163021, 5.134493, 13.94324], [5.689064, 6.877799, 12.354291], [4.415386, 8.949777, 11.874114], [5.689064, 3.744237, 11.49767], [4.390179, 5.753821, 10.587722], [5.689064, 7.802059, 10.010099], [4.412636, 2.36829, 9.585533], [5.689064, 4.48133, 8.879004], [4.420904, 6.511121, 8.175027], [5.689064, 1.136531, 7.732701], [4.421367, 3.170237, 7.248588], [6.953663, 4.938024, 5.680495], [5.689064, 7.003567, 6.121173], [5.689064, 2.754045, 5.157787]]}}, {"cell": "Σ9(221) tilt boundary with one Ag", "site": "in place of one Cu, 0.1 Å from site 8, with like sites only 2.53 Å apart, 11 neighbours at 2.53–2.68 Å and the next at 3.43", "energy_from_the_grain_eV": -0.092, "k_mesh": [4, 4, 2], "energy_eV": -637564.6526846143, "stress_GPa": [[-0.0533, -0.0, -0.0], [-0.0, -1.4343, -0.0276], [-0.0, -0.0276, -0.6275]], "total_site_moment_bohr_magnetons": 0.0, "start_made_by": "relaxation in the learned potential PET-OMat", "start_angstrom": {"symbols": ["Cu", "Cu", "Cu", "Cu", "Cu", "Cu", "Cu", "Cu", "Cu", "Cu", "Cu", "Cu", "Cu", "Cu", "Cu", "Ag", "Cu", "Cu", "Cu", "Cu", "Cu", "Cu", "Cu", "Cu", "Cu", "Cu", "Cu", "Cu", "Cu", "Cu", "Cu", "Cu", "Cu", "Cu", "Cu", "Cu", "Cu", "Cu", "Cu", "Cu", "Cu", "Cu", "Cu", "Cu", "Cu", "Cu", "Cu", "Cu", "Cu", "Cu", "Cu", "Cu", "Cu", "Cu", "Cu", "Cu", "Cu", "Cu", "Cu", "Cu", "Cu", "Cu", "Cu", "Cu", "Cu", "Cu", "Cu", "Cu", "Cu", "Cu", "Cu", "Cu", "Cu", "Cu", "Cu", "Cu", "Cu", "Cu", "Cu", "Cu", "Cu", "Cu", "Cu", "Cu", "Cu", "Cu", "Cu", "Cu", "Cu", "Cu", "Cu", "Cu", "Cu", "Cu", "Cu", "Cu"], "cell": [[7.587539, 0.0, 0.0], [0.0, 7.587539, 0.0], [0.0, 2.402721, 19.598203]], "positions": [[5.689064, 9.38628, 15.148861], [6.953506, 3.931448, 15.78425], [5.689064, 6.06179, 16.301444], [6.953852, 8.144321, 16.915413], [5.689064, 2.659498, 17.544516], [6.952633, 4.787469, 18.113199], [5.689064, 6.887693, 18.703087], [6.954573, 8.983788, 19.313179], [0.629861, 1.112452, 0.299373], [1.895295, 3.215121, 0.895062], [0.63002, 5.308974, 1.495882], [1.895295, 7.425284, 2.063967], [0.610511, 1.968392, 2.671945], [1.895295, 4.032305, 3.297845], [0.613207, 6.13187, 3.845376], [1.895295, 0.74037, 4.587318], [6.954097, 7.341827, 14.472555], [6.954081, 3.109962, 13.493442], [5.689064, 5.167773, 13.949192], [0.632363, 6.935238, 12.372964], [6.954809, 8.97811, 11.887662], [0.63156, 3.61132, 11.425096], [6.954467, 5.645005, 10.703465], [0.630903, 7.745133, 10.043035], [6.956029, 2.331316, 9.610267], [0.632451, 4.420562, 8.952432], [6.942385, 6.458713, 8.260893], [0.630807, 1.093517, 7.758895], [6.950821, 3.143271, 7.271628], [1.895295, 4.925441, 5.678358], [0.580447, 6.901234, 6.207469], [0.590896, 2.847711, 5.139534], [0.630762, 9.385709, 15.147356], [1.895295, 3.931193, 15.780967], [0.630366, 6.060484, 16.299436], [1.895295, 8.142782, 16.913849], [0.63073, 2.658968, 17.540007], [1.895295, 4.786895, 18.110439], [0.630209, 6.883915, 18.701434], [1.895295, 8.979903, 19.306841], [3.160729, 1.112452, 0.299373], [4.429391, 3.218287, 0.895756], [3.16057, 5.308974, 1.495882], [4.420812, 7.436105, 2.086359], [3.180078, 1.968392, 2.671945], [4.436539, 4.040738, 3.295708], [3.177383, 6.13187, 3.845376], [4.461037, 0.707705, 4.499108], [1.895295, 7.34122, 14.472477], [1.895295, 3.106949, 13.490504], [0.630891, 5.168122, 13.944839], [3.158227, 6.935238, 12.372964], [1.895295, 8.980572, 11.876037], [3.159029, 3.61132, 11.425096], [1.895295, 5.646941, 10.696975], [3.159687, 7.745133, 10.043035], [1.895295, 2.332968, 9.596857], [3.158138, 4.420562, 8.952432], [1.895295, 6.461735, 8.242475], [3.159782, 1.093517, 7.758895], [1.895295, 3.139898, 7.249709], [4.449529, 4.908364, 5.680294], [3.210142, 6.901234, 6.207469], [3.199693, 2.847711, 5.139534], [3.159827, 9.385709, 15.147356], [4.424622, 3.931448, 15.78425], [3.160223, 6.060484, 16.299436], [4.424277, 8.144321, 16.915413], [3.15986, 2.658968, 17.540007], [4.425496, 4.787469, 18.113199], [3.160381, 6.883915, 18.701434], [4.423555, 8.983788, 19.313179], [5.689064, 1.112036, 0.308302], [6.948737, 3.218287, 0.895756], [5.689064, 5.319076, 1.497675], [6.957316, 7.436105, 2.086359], [5.689064, 1.950484, 2.701187], [6.94159, 4.040738, 3.295708], [5.689064, 6.167524, 3.847455], [6.917092, 0.707705, 4.499108], [4.424031, 7.341827, 14.472555], [4.424048, 3.109962, 13.493442], [3.159699, 5.168122, 13.944839], [5.689064, 6.932795, 12.377107], [4.42332, 8.97811, 11.887662], [5.689064, 3.61036, 11.430203], [4.423662, 5.645005, 10.703465], [5.689064, 7.747223, 10.055854], [4.422099, 2.331316, 9.610267], [5.689064, 4.41434, 8.966829], [4.435743, 6.458713, 8.260893], [5.689064, 1.097888, 7.777758], [4.427307, 3.143271, 7.271628], [6.928599, 4.908364, 5.680294], [5.689064, 6.966104, 6.171047], [5.689064, 2.758573, 5.152125]]}, "relaxed_by_dft_angstrom": {"symbols": ["Cu", "Cu", "Cu", "Cu", "Cu", "Cu", "Cu", "Cu", "Cu", "Cu", "Cu", "Cu", "Cu", "Cu", "Cu", "Ag", "Cu", "Cu", "Cu", "Cu", "Cu", "Cu", "Cu", "Cu", "Cu", "Cu", "Cu", "Cu", "Cu", "Cu", "Cu", "Cu", "Cu", "Cu", "Cu", "Cu", "Cu", "Cu", "Cu", "Cu", "Cu", "Cu", "Cu", "Cu", "Cu", "Cu", "Cu", "Cu", "Cu", "Cu", "Cu", "Cu", "Cu", "Cu", "Cu", "Cu", "Cu", "Cu", "Cu", "Cu", "Cu", "Cu", "Cu", "Cu", "Cu", "Cu", "Cu", "Cu", "Cu", "Cu", "Cu", "Cu", "Cu", "Cu", "Cu", "Cu", "Cu", "Cu", "Cu", "Cu", "Cu", "Cu", "Cu", "Cu", "Cu", "Cu", "Cu", "Cu", "Cu", "Cu", "Cu", "Cu", "Cu", "Cu", "Cu", "Cu"], "cell": [[7.587539, 0.0, 0.0], [0.0, 7.587539, 0.0], [0.0, 2.402721, 19.598203]], "positions": [[5.689064, 9.38628, 15.148861], [6.953506, 3.931448, 15.78425], [5.689064, 6.06179, 16.301444], [6.953852, 8.144321, 16.915413], [5.689064, 2.659498, 17.544516], [6.952633, 4.787469, 18.113199], [5.689064, 6.887693, 18.703087], [6.954573, 8.983788, 19.313179], [0.629861, 1.112452, 0.299373], [1.895295, 3.215121, 0.895062], [0.63002, 5.308974, 1.495882], [1.895295, 7.425284, 2.063967], [0.610511, 1.968392, 2.671945], [1.895295, 4.032305, 3.297845], [0.613207, 6.13187, 3.845376], [1.895295, 0.74037, 4.587318], [6.954097, 7.341827, 14.472555], [6.954081, 3.109962, 13.493442], [5.689064, 5.167773, 13.949192], [0.632363, 6.935238, 12.372964], [6.954809, 8.97811, 11.887662], [0.63156, 3.61132, 11.425096], [6.954467, 5.645005, 10.703465], [0.630903, 7.745133, 10.043035], [6.956029, 2.331316, 9.610267], [0.632451, 4.420562, 8.952432], [6.942385, 6.458713, 8.260893], [0.630807, 1.093517, 7.758895], [6.950821, 3.143271, 7.271628], [1.895295, 4.925441, 5.678358], [0.580447, 6.901234, 6.207469], [0.590896, 2.847711, 5.139534], [0.630762, 9.385709, 15.147356], [1.895295, 3.931193, 15.780967], [0.630366, 6.060484, 16.299436], [1.895295, 8.142782, 16.913849], [0.63073, 2.658968, 17.540007], [1.895295, 4.786895, 18.110439], [0.630209, 6.883915, 18.701434], [1.895295, 8.979903, 19.306841], [3.160729, 1.112452, 0.299373], [4.429391, 3.218287, 0.895756], [3.16057, 5.308974, 1.495882], [4.420812, 7.436105, 2.086359], [3.180078, 1.968392, 2.671945], [4.436539, 4.040738, 3.295708], [3.177383, 6.13187, 3.845376], [4.461037, 0.707705, 4.499108], [1.895295, 7.34122, 14.472477], [1.895295, 3.106949, 13.490504], [0.630891, 5.168122, 13.944839], [3.158227, 6.935238, 12.372964], [1.895295, 8.980572, 11.876037], [3.159029, 3.61132, 11.425096], [1.895295, 5.646941, 10.696975], [3.159687, 7.745133, 10.043035], [1.895295, 2.332968, 9.596857], [3.158138, 4.420562, 8.952432], [1.895295, 6.461735, 8.242475], [3.159782, 1.093517, 7.758895], [1.895295, 3.139898, 7.249709], [4.449529, 4.908364, 5.680294], [3.210142, 6.901234, 6.207469], [3.199693, 2.847711, 5.139534], [3.159827, 9.385709, 15.147356], [4.424622, 3.931448, 15.78425], [3.160223, 6.060484, 16.299436], [4.424277, 8.144321, 16.915413], [3.15986, 2.658968, 17.540007], [4.425496, 4.787469, 18.113199], [3.160381, 6.883915, 18.701434], [4.423555, 8.983788, 19.313179], [5.689064, 1.112036, 0.308302], [6.948737, 3.218287, 0.895756], [5.689064, 5.319076, 1.497675], [6.957316, 7.436105, 2.086359], [5.689064, 1.950484, 2.701187], [6.94159, 4.040738, 3.295708], [5.689064, 6.167524, 3.847455], [6.917092, 0.707705, 4.499108], [4.424031, 7.341827, 14.472555], [4.424048, 3.109962, 13.493442], [3.159699, 5.168122, 13.944839], [5.689064, 6.932795, 12.377107], [4.42332, 8.97811, 11.887662], [5.689064, 3.61036, 11.430203], [4.423662, 5.645005, 10.703465], [5.689064, 7.747223, 10.055854], [4.422099, 2.331316, 9.610267], [5.689064, 4.41434, 8.966829], [4.435743, 6.458713, 8.260893], [5.689064, 1.097888, 7.777758], [4.427307, 3.143271, 7.271628], [6.928599, 4.908364, 5.680294], [5.689064, 6.966104, 6.171047], [5.689064, 2.758573, 5.152125]]}}, {"cell": "clean Σ5(100) twist boundary", "dft_version": "0.2.0", "k_mesh": [4, 4, 2], "energy_eV": -663116.5369925527, "stress_GPa": [[1.9178, -0.0, -0.0], [-0.0, 1.9178, -0.0], [-0.0, -0.0, 0.3681]], "total_site_moment_bohr_magnetons": 0.0, "start_made_by": "relaxation in the learned potential PET-OMat", "start_angstrom": {"symbols": ["Cu", "Cu", "Cu", "Cu", "Cu", "Cu", "Cu", "Cu", "Cu", "Cu", "Cu", "Cu", "Cu", "Cu", "Cu", "Cu", "Cu", "Cu", "Cu", "Cu", "Cu", "Cu", "Cu", "Cu", "Cu", "Cu", "Cu", "Cu", "Cu", "Cu", "Cu", "Cu", "Cu", "Cu", "Cu", "Cu", "Cu", "Cu", "Cu", "Cu", "Cu", "Cu", "Cu", "Cu", "Cu", "Cu", "Cu", "Cu", "Cu", "Cu", "Cu", "Cu", "Cu", "Cu", "Cu", "Cu", "Cu", "Cu", "Cu", "Cu", "Cu", "Cu", "Cu", "Cu", "Cu", "Cu", "Cu", "Cu", "Cu", "Cu", "Cu", "Cu", "Cu", "Cu", "Cu", "Cu", "Cu", "Cu", "Cu", "Cu", "Cu", "Cu", "Cu", "Cu", "Cu", "Cu", "Cu", "Cu", "Cu", "Cu", "Cu", "Cu", "Cu", "Cu", "Cu", "Cu", "Cu", "Cu", "Cu", "Cu"], "cell": [[7.587539, -2.52918, 0.0], [2.52918, 7.587539, 0.0], [0.0, 0.0, 18.470154]], "positions": [[7.261656, 2.404228, 14.941692], [2.287667, 2.34322, 14.941692], [2.275986, 4.945088, 14.718425], [9.851844, 5.017777, 14.941692], [7.407034, -0.10159, 14.941692], [8.618643, 3.662441, 16.676034], [3.520868, 3.698556, 16.676034], [6.051698, 1.131611, 16.676034], [1.011396, 1.151319, 16.74681], [8.616992, 1.171027, 16.676034], [9.851674, 4.936952, 0.010568], [7.326209, -0.10142, 0.010568], [7.342481, 2.404058, 0.010568], [2.287837, 2.424045, 0.010568], [2.275986, 4.945088, 0.010568], [1.011396, 1.151319, 1.74448], [8.616992, 1.171027, 1.815255], [8.618643, 3.662441, 1.815255], [3.520868, 3.698556, 1.815255], [6.051698, 1.131611, 1.815255], [2.287667, 2.34322, 3.549598], [2.275986, 4.945088, 3.772865], [4.793484, 2.488598, 3.549598], [7.407034, -0.10159, 3.549598], [7.261656, 2.404228, 3.549598], [8.144241, 2.110033, 12.784675], [2.581862, 3.225805, 12.784675], [9.557648, 4.135192, 12.784675], [6.524449, 0.192605, 12.784675], [1.011396, 1.151319, 13.007942], [2.275986, 4.945088, 10.979556], [4.32593, 3.430202, 11.050332], [6.320052, 1.936674, 11.050332], [8.348638, 0.365964, 11.050332], [7.81358, 3.930795, 11.050332], [6.58921, 0.144246, 9.245645], [1.011396, 1.151319, 9.245645], [8.07948, 2.158392, 9.245645], [2.533503, 3.161043, 9.245645], [9.606008, 4.199954, 9.245645], [8.348638, 0.365964, 7.440958], [2.755221, 1.401616, 7.440958], [2.275986, 4.945088, 7.511734], [4.32593, 3.430202, 7.440958], [6.320052, 1.936674, 7.440958], [2.581862, 3.225805, 5.706615], [9.557648, 4.135192, 5.706615], [6.524449, 0.192605, 5.706615], [1.011396, 1.151319, 5.483348], [8.144241, 2.110033, 5.706615], [2.203297, -0.124952, 14.941692], [7.346026, 4.872399, 14.941692], [4.805165, -0.113271, 14.718425], [4.793484, 2.488598, 14.941692], [4.877854, 4.956769, 14.941692], [3.560284, 1.133261, 16.676034], [6.050047, -1.359803, 16.676034], [3.522518, 6.18997, 16.676034], [6.069755, 3.680498, 16.74681], [6.087813, 6.229386, 16.676034], [4.793315, 2.407773, 0.010568], [4.797029, 4.956939, 0.010568], [2.284122, -0.125121, 0.010568], [7.346196, 4.953224, 0.010568], [4.805165, -0.113271, 0.010568], [6.069755, 3.680498, 1.74448], [6.087813, 6.229386, 1.815255], [3.560284, 1.133261, 1.815255], [6.050047, -1.359803, 1.815255], [3.522518, 6.18997, 1.815255], [7.346026, 4.872399, 3.549598], [4.805165, -0.113271, 3.772865], [9.851844, 5.017777, 3.549598], [4.877854, 4.956769, 3.549598], [2.203297, -0.124952, 3.549598], [3.085882, -0.419147, 12.784675], [7.640221, 5.754985, 12.784675], [4.499289, 1.606012, 12.784675], [3.995269, 5.250964, 12.784675], [6.069755, 3.680498, 13.007942], [4.805165, -0.113271, 10.979556], [6.85511, -1.628157, 11.050332], [3.790872, 6.995033, 11.050332], [5.819459, 5.424323, 11.050332], [2.755221, 1.401616, 11.050332], [4.060031, 5.202605, 9.245645], [6.069755, 3.680498, 9.245645], [3.021121, -0.370788, 9.245645], [7.591862, 5.690223, 9.245645], [4.547649, 1.670774, 9.245645], [5.819459, 5.424323, 7.440958], [7.81358, 3.930795, 7.440958], [4.805165, -0.113271, 7.511734], [6.85511, -1.628157, 7.440958], [3.790872, 6.995033, 7.440958], [7.640221, 5.754985, 5.706615], [4.499289, 1.606012, 5.706615], [3.995269, 5.250964, 5.706615], [6.069755, 3.680498, 5.483348], [3.085882, -0.419147, 5.706615]]}, "relaxed_by_dft_angstrom": {"symbols": ["Cu", "Cu", "Cu", "Cu", "Cu", "Cu", "Cu", "Cu", "Cu", "Cu", "Cu", "Cu", "Cu", "Cu", "Cu", "Cu", "Cu", "Cu", "Cu", "Cu", "Cu", "Cu", "Cu", "Cu", "Cu", "Cu", "Cu", "Cu", "Cu", "Cu", "Cu", "Cu", "Cu", "Cu", "Cu", "Cu", "Cu", "Cu", "Cu", "Cu", "Cu", "Cu", "Cu", "Cu", "Cu", "Cu", "Cu", "Cu", "Cu", "Cu", "Cu", "Cu", "Cu", "Cu", "Cu", "Cu", "Cu", "Cu", "Cu", "Cu", "Cu", "Cu", "Cu", "Cu", "Cu", "Cu", "Cu", "Cu", "Cu", "Cu", "Cu", "Cu", "Cu", "Cu", "Cu", "Cu", "Cu", "Cu", "Cu", "Cu", "Cu", "Cu", "Cu", "Cu", "Cu", "Cu", "Cu", "Cu", "Cu", "Cu", "Cu", "Cu", "Cu", "Cu", "Cu", "Cu", "Cu", "Cu", "Cu", "Cu"], "cell": [[7.587539, -2.52918, 0.0], [2.52918, 7.587539, 0.0], [0.0, 0.0, 18.470154]], "positions": [[7.261656, 2.404228, 14.941692], [2.287667, 2.34322, 14.941692], [2.275986, 4.945088, 14.718425], [9.851844, 5.017777, 14.941692], [7.407034, -0.10159, 14.941692], [8.618643, 3.662441, 16.676035], [3.520868, 3.698556, 16.676035], [6.051698, 1.131611, 16.676035], [1.011396, 1.151319, 16.74681], [8.616992, 1.171027, 16.676035], [9.851674, 4.936952, 0.010568], [7.326209, -0.10142, 0.010568], [7.342481, 2.404058, 0.010568], [2.287836, 2.424045, 0.010568], [2.275986, 4.945088, 0.010568], [1.011396, 1.151319, 1.744479], [8.616992, 1.171027, 1.815255], [8.618643, 3.662441, 1.815255], [3.520868, 3.698556, 1.815255], [6.051698, 1.131611, 1.815255], [2.287667, 2.34322, 3.549598], [2.275986, 4.945088, 3.772865], [4.793484, 2.488598, 3.549598], [7.407034, -0.10159, 3.549598], [7.261656, 2.404228, 3.549598], [8.144241, 2.110032, 12.784675], [2.581862, 3.225805, 12.784675], [9.557649, 4.135192, 12.784675], [6.524449, 0.192605, 12.784675], [1.011396, 1.151319, 13.007942], [2.275986, 4.945088, 10.979556], [4.32593, 3.430202, 11.050332], [6.320052, 1.936674, 11.050332], [8.348638, 0.365964, 11.050332], [7.81358, 3.930795, 11.050332], [6.58921, 0.144246, 9.245645], [1.011396, 1.151319, 9.245645], [8.07948, 2.158392, 9.245645], [2.533503, 3.161043, 9.245645], [9.606008, 4.199954, 9.245645], [8.348638, 0.365964, 7.440958], [2.755221, 1.401616, 7.440958], [2.275986, 4.945088, 7.511733], [4.32593, 3.430202, 7.440958], [6.320052, 1.936674, 7.440958], [2.581862, 3.225805, 5.706615], [9.557649, 4.135192, 5.706615], [6.524449, 0.192605, 5.706615], [1.011396, 1.151319, 5.483348], [8.144241, 2.110032, 5.706615], [2.203297, -0.124952, 14.941692], [7.346026, 4.872399, 14.941692], [4.805165, -0.113271, 14.718425], [4.793484, 2.488598, 14.941692], [4.877854, 4.956769, 14.941692], [3.560283, 1.133261, 16.676035], [6.050047, -1.359803, 16.676035], [3.522518, 6.18997, 16.676035], [6.069755, 3.680498, 16.74681], [6.087813, 6.229386, 16.676035], [4.793315, 2.407773, 0.010568], [4.797029, 4.956939, 0.010568], [2.284122, -0.125122, 0.010568], [7.346196, 4.953224, 0.010568], [4.805165, -0.113271, 0.010568], [6.069755, 3.680498, 1.744479], [6.087813, 6.229386, 1.815255], [3.560283, 1.133261, 1.815255], [6.050047, -1.359803, 1.815255], [3.522518, 6.18997, 1.815255], [7.346026, 4.872399, 3.549598], [4.805165, -0.113271, 3.772865], [9.851844, 5.017777, 3.549598], [4.877854, 4.956769, 3.549598], [2.203297, -0.124952, 3.549598], [3.085882, -0.419147, 12.784675], [7.640221, 5.754985, 12.784675], [4.499289, 1.606012, 12.784675], [3.995269, 5.250964, 12.784675], [6.069755, 3.680498, 13.007942], [4.805165, -0.113271, 10.979556], [6.85511, -1.628158, 11.050332], [3.790872, 6.995033, 11.050332], [5.819459, 5.424323, 11.050332], [2.755221, 1.401616, 11.050332], [4.060031, 5.202605, 9.245645], [6.069755, 3.680498, 9.245645], [3.02112, -0.370788, 9.245645], [7.591862, 5.690223, 9.245645], [4.547648, 1.670774, 9.245645], [5.819459, 5.424323, 7.440958], [7.81358, 3.930795, 7.440958], [4.805165, -0.113271, 7.511733], [6.85511, -1.628158, 7.440958], [3.790872, 6.995033, 7.440958], [7.640221, 5.754985, 5.706615], [4.499289, 1.606012, 5.706615], [3.995269, 5.250964, 5.706615], [6.069755, 3.680498, 5.483348], [3.085882, -0.419147, 5.706615]]}}, {"cell": "Σ5(100) twist boundary with one Ag", "site": "in place of one Cu, with the grains slid, 12 neighbours at 2.65–2.69 Å and the next at 3.50", "energy_from_the_grain_eV": -0.516, "k_mesh": [4, 4, 2], "energy_eV": -664089.2111176423, "stress_GPa": [[1.2565, 0.0, -0.0], [0.0, 1.2565, -0.0], [-0.0, -0.0, -0.277]], "total_site_moment_bohr_magnetons": 0.0, "start_made_by": "relaxation in the learned potential PET-OMat", "start_angstrom": {"symbols": ["Cu", "Cu", "Cu", "Cu", "Cu", "Cu", "Cu", "Cu", "Cu", "Cu", "Cu", "Cu", "Cu", "Cu", "Cu", "Cu", "Cu", "Cu", "Cu", "Cu", "Cu", "Cu", "Cu", "Cu", "Cu", "Cu", "Cu", "Cu", "Cu", "Cu", "Cu", "Cu", "Cu", "Cu", "Cu", "Cu", "Cu", "Cu", "Cu", "Cu", "Cu", "Cu", "Cu", "Cu", "Cu", "Cu", "Cu", "Cu", "Cu", "Cu", "Cu", "Cu", "Cu", "Ag", "Cu", "Cu", "Cu", "Cu", "Cu", "Cu", "Cu", "Cu", "Cu", "Cu", "Cu", "Cu", "Cu", "Cu", "Cu", "Cu", "Cu", "Cu", "Cu", "Cu", "Cu", "Cu", "Cu", "Cu", "Cu", "Cu", "Cu", "Cu", "Cu", "Cu", "Cu", "Cu", "Cu", "Cu", "Cu", "Cu", "Cu", "Cu", "Cu", "Cu", "Cu", "Cu", "Cu", "Cu", "Cu", "Cu"], "cell": [[7.587539, -2.52918, 0.0], [2.52918, 7.587539, 0.0], [0.0, 0.0, 18.470154]], "positions": [[7.218352, 2.932189, 14.935832], [1.887575, 2.918237, 14.935832], [2.068983, 5.379082, 14.947547], [9.611323, 5.454392, 14.72361], [7.036943, 0.471344, 14.947547], [8.377488, 4.204188, 16.692885], [3.294466, 4.194539, 16.721244], [5.811461, 1.655886, 16.721244], [0.728439, 1.646238, 16.692885], [8.346733, 1.660623, 16.76376], [9.611323, 5.454392, 0.030899], [7.070803, 0.382415, 0.033831], [7.079822, 2.935369, 0.034023], [2.026105, 2.915057, 0.034023], [2.035124, 5.46801, 0.033831], [0.739818, 1.640112, 1.834327], [8.346733, 1.660623, 1.76213], [8.366108, 4.210314, 1.834327], [3.308869, 4.171801, 1.829072], [5.797057, 1.678625, 1.829072], [1.95115, 2.913298, 3.559846], [2.035997, 5.379903, 3.560975], [4.552963, 2.925213, 3.780934], [7.069929, 0.470523, 3.560975], [7.154776, 2.937128, 3.559846], [8.346733, 1.660623, 12.99667], [2.793728, 2.624292, 12.750092], [9.900668, 3.734924, 12.781153], [6.792797, -0.413678, 12.781153], [1.214073, 0.685379, 12.781153], [2.498125, 4.442867, 11.037615], [4.552963, 2.925213, 10.984441], [6.607802, 1.407559, 11.037615], [8.59059, -0.09116, 11.034296], [8.102876, 3.412406, 11.034296], [6.824221, -0.349965, 9.235788], [1.277786, 0.653955, 9.235788], [8.346733, 1.660623, 9.23888], [2.770399, 2.667421, 9.244224], [9.869244, 3.671211, 9.235788], [8.597792, -0.081455, 7.440127], [3.038967, 0.876272, 7.441307], [2.504022, 4.439209, 7.441307], [4.552963, 2.925213, 7.513459], [6.601904, 1.411217, 7.441307], [2.834976, 2.618725, 5.711085], [9.918468, 3.735101, 5.711972], [6.774998, -0.413855, 5.711972], [1.213895, 0.703178, 5.711972], [8.346733, 1.660623, 5.489393], [2.099095, 0.441233, 14.947547], [7.006832, 5.409193, 14.947547], [4.559939, 0.259824, 14.935832], [4.552963, 2.925213, 14.713178], [4.545988, 5.590601, 14.935832], [3.283637, 1.666715, 16.721244], [5.831938, -0.899311, 16.692885], [3.273989, 6.749737, 16.692885], [5.82229, 4.18371, 16.721244], [5.817553, 6.718982, 16.76376], [4.552963, 2.925213, 0.02451], [4.542807, 5.452071, 0.034023], [2.010166, 0.407373, 0.033831], [7.095761, 5.443053, 0.033831], [4.563119, 0.398355, 0.034023], [5.799551, 4.169307, 1.829072], [5.817553, 6.718982, 1.76213], [3.306375, 1.681119, 1.829072], [5.838064, -0.887932, 1.834327], [3.267862, 6.738358, 1.834327], [7.007653, 5.442179, 3.560975], [4.564878, 0.3234, 3.559846], [9.611323, 5.454392, 3.785422], [4.541049, 5.527026, 3.559846], [2.098273, 0.408247, 3.560975], [3.288373, -0.868557, 12.99667], [7.891854, 5.165047, 12.781153], [4.853884, 1.165978, 12.750092], [4.252043, 4.684448, 12.750092], [6.312199, 3.226134, 12.750092], [5.040156, -0.6247, 11.034296], [7.082143, -2.133147, 10.971911], [4.06577, 6.475125, 11.034296], [6.070617, 4.980052, 11.037615], [3.035309, 0.870374, 11.037615], [4.295171, 4.707777, 9.244224], [6.335527, 3.183005, 9.244224], [3.288373, -0.868557, 9.23888], [7.828141, 5.196471, 9.235788], [4.810755, 1.142649, 9.244224], [6.06696, 4.974154, 7.441307], [8.095674, 3.402701, 7.440127], [5.030451, -0.617498, 7.440127], [7.082143, -2.133147, 7.508929], [4.075475, 6.467924, 7.440127], [7.892031, 5.147247, 5.711972], [4.859451, 1.207226, 5.711085], [4.246475, 4.6432, 5.711085], [6.27095, 3.231701, 5.711085], [3.288373, -0.868557, 5.489393]]}, "relaxed_by_dft_angstrom": {"symbols": ["Cu", "Cu", "Cu", "Cu", "Cu", "Cu", "Cu", "Cu", "Cu", "Cu", "Cu", "Cu", "Cu", "Cu", "Cu", "Cu", "Cu", "Cu", "Cu", "Cu", "Cu", "Cu", "Cu", "Cu", "Cu", "Cu", "Cu", "Cu", "Cu", "Cu", "Cu", "Cu", "Cu", "Cu", "Cu", "Cu", "Cu", "Cu", "Cu", "Cu", "Cu", "Cu", "Cu", "Cu", "Cu", "Cu", "Cu", "Cu", "Cu", "Cu", "Cu", "Cu", "Cu", "Ag", "Cu", "Cu", "Cu", "Cu", "Cu", "Cu", "Cu", "Cu", "Cu", "Cu", "Cu", "Cu", "Cu", "Cu", "Cu", "Cu", "Cu", "Cu", "Cu", "Cu", "Cu", "Cu", "Cu", "Cu", "Cu", "Cu", "Cu", "Cu", "Cu", "Cu", "Cu", "Cu", "Cu", "Cu", "Cu", "Cu", "Cu", "Cu", "Cu", "Cu", "Cu", "Cu", "Cu", "Cu", "Cu", "Cu"], "cell": [[7.587539, -2.52918, 0.0], [2.52918, 7.587539, 0.0], [0.0, 0.0, 18.470154]], "positions": [[7.218352, 2.932189, 14.935832], [1.887575, 2.918237, 14.935832], [2.068983, 5.379082, 14.947547], [9.611323, 5.454392, 14.72361], [7.036943, 0.471344, 14.947547], [8.377488, 4.204188, 16.692885], [3.294466, 4.194539, 16.721244], [5.811461, 1.655886, 16.721244], [0.728439, 1.646238, 16.692885], [8.346733, 1.660623, 16.76376], [9.611323, 5.454392, 0.030899], [7.070803, 0.382415, 0.033831], [7.079822, 2.935369, 0.034023], [2.026105, 2.915057, 0.034023], [2.035124, 5.46801, 0.033831], [0.739818, 1.640112, 1.834327], [8.346733, 1.660623, 1.76213], [8.366108, 4.210314, 1.834327], [3.308869, 4.171801, 1.829072], [5.797057, 1.678625, 1.829072], [1.95115, 2.913298, 3.559846], [2.035997, 5.379903, 3.560975], [4.552963, 2.925213, 3.780934], [7.069929, 0.470523, 3.560975], [7.154776, 2.937128, 3.559846], [8.346733, 1.660623, 12.99667], [2.793728, 2.624292, 12.750092], [9.900668, 3.734924, 12.781153], [6.792797, -0.413678, 12.781153], [1.214072, 0.685379, 12.781153], [2.498124, 4.442867, 11.037615], [4.552963, 2.925213, 10.984441], [6.607802, 1.407559, 11.037615], [8.59059, -0.09116, 11.034296], [8.102876, 3.412406, 11.034296], [6.824221, -0.349965, 9.235788], [1.277786, 0.653955, 9.235788], [8.346733, 1.660623, 9.23888], [2.770399, 2.667421, 9.244224], [9.869244, 3.671211, 9.235788], [8.597792, -0.081455, 7.440127], [3.038967, 0.876272, 7.441307], [2.504022, 4.439209, 7.441307], [4.552963, 2.925213, 7.513459], [6.601904, 1.411217, 7.441307], [2.834976, 2.618725, 5.711085], [9.918468, 3.735101, 5.711972], [6.774998, -0.413855, 5.711972], [1.213895, 0.703178, 5.711972], [8.346733, 1.660623, 5.489393], [2.099094, 0.441233, 14.947547], [7.006832, 5.409193, 14.947547], [4.559939, 0.259824, 14.935832], [4.552963, 2.925213, 14.713178], [4.545988, 5.590601, 14.935832], [3.283637, 1.666715, 16.721244], [5.831938, -0.899311, 16.692885], [3.273988, 6.749737, 16.692885], [5.82229, 4.18371, 16.721244], [5.817553, 6.718982, 16.76376], [4.552963, 2.925213, 0.02451], [4.542807, 5.452071, 0.034023], [2.010166, 0.407373, 0.033831], [7.095761, 5.443053, 0.033831], [4.563119, 0.398355, 0.034023], [5.799551, 4.169307, 1.829072], [5.817553, 6.718982, 1.76213], [3.306375, 1.681119, 1.829072], [5.838064, -0.887932, 1.834327], [3.267862, 6.738358, 1.834327], [7.007653, 5.442179, 3.560975], [4.564878, 0.3234, 3.559846], [9.611323, 5.454392, 3.785422], [4.541048, 5.527026, 3.559846], [2.098273, 0.408247, 3.560975], [3.288373, -0.868557, 12.99667], [7.891854, 5.165047, 12.781153], [4.853884, 1.165978, 12.750092], [4.252042, 4.684448, 12.750092], [6.312198, 3.226134, 12.750092], [5.040156, -0.6247, 11.034296], [7.082143, -2.133147, 10.971911], [4.06577, 6.475125, 11.034296], [6.070617, 4.980052, 11.037615], [3.035309, 0.870374, 11.037615], [4.295171, 4.707777, 9.244224], [6.335527, 3.183005, 9.244224], [3.288373, -0.868557, 9.23888], [7.828141, 5.196471, 9.235788], [4.810755, 1.142649, 9.244224], [6.066959, 4.974154, 7.441307], [8.095674, 3.402701, 7.440127], [5.030451, -0.617498, 7.440127], [7.082143, -2.133147, 7.508929], [4.075475, 6.467924, 7.440127], [7.892031, 5.147247, 5.711972], [4.859451, 1.207226, 5.711085], [4.246475, 4.6432, 5.711085], [6.27095, 3.231701, 5.711085], [3.288373, -0.868557, 5.489393]]}}, {"cell": "Σ5(100) twist boundary with one Ag", "site": "in place of one Cu, 0.1 Å from site 3, with like sites only 2.49 Å apart, 12 neighbours at 2.54–2.67 Å and the next at 3.48", "energy_from_the_grain_eV": -0.052, "k_mesh": [4, 4, 2], "energy_eV": -664088.7413995615, "stress_GPa": [[1.1066, -0.0154, 0.1281], [-0.0154, 1.1309, 0.0033], [0.1281, 0.0033, -0.461]], "total_site_moment_bohr_magnetons": 0.0, "start_made_by": "relaxation in the learned potential PET-OMat", "start_angstrom": {"symbols": ["Cu", "Cu", "Cu", "Cu", "Cu", "Cu", "Cu", "Cu", "Cu", "Cu", "Cu", "Cu", "Cu", "Cu", "Cu", "Cu", "Cu", "Cu", "Cu", "Cu", "Cu", "Cu", "Cu", "Cu", "Cu", "Cu", "Cu", "Cu", "Cu", "Cu", "Cu", "Cu", "Cu", "Cu", "Cu", "Cu", "Cu", "Cu", "Cu", "Cu", "Cu", "Cu", "Cu", "Cu", "Cu", "Cu", "Cu", "Cu", "Cu", "Cu", "Cu", "Cu", "Cu", "Cu", "Cu", "Ag", "Cu", "Cu", "Cu", "Cu", "Cu", "Cu", "Cu", "Cu", "Cu", "Cu", "Cu", "Cu", "Cu", "Cu", "Cu", "Cu", "Cu", "Cu", "Cu", "Cu", "Cu", "Cu", "Cu", "Cu", "Cu", "Cu", "Cu", "Cu", "Cu", "Cu", "Cu", "Cu", "Cu", "Cu", "Cu", "Cu", "Cu", "Cu", "Cu", "Cu", "Cu", "Cu", "Cu", "Cu"], "cell": [[7.587539, -2.52918, 0.0], [2.52918, 7.587539, 0.0], [0.0, 0.0, 18.470154]], "positions": [[7.243338, 2.40407, 14.923213], [2.183278, 2.398151, 14.893444], [2.262192, 4.981351, 14.712699], [9.731395, 5.047726, 14.918906], [7.345418, -0.096583, 14.948896], [8.562146, 3.67009, 16.679763], [3.477731, 3.747697, 16.678854], [6.076597, 1.140619, 16.69417], [0.901346, 1.155354, 16.746246], [8.589345, 1.178558, 16.684482], [9.784572, 4.942124, 0.031853], [7.280665, -0.100587, 0.040029], [7.309604, 2.404925, 0.035593], [2.220921, 2.446478, 0.050149], [2.228754, 4.960871, 0.028182], [0.960665, 1.14628, 1.771067], [8.570832, 1.181519, 1.843482], [8.571296, 3.661793, 1.849368], [3.471973, 3.700784, 1.834683], [6.009076, 1.132089, 1.843675], [2.235958, 2.346593, 3.558385], [2.256284, 4.952735, 3.792881], [4.737148, 2.491423, 3.571216], [7.366374, -0.110279, 3.55544], [7.216025, 2.393789, 3.59036], [8.196602, 2.113912, 12.784883], [2.659118, 3.23781, 12.771234], [9.638697, 4.132115, 12.759781], [6.573509, 0.199291, 12.760283], [1.025056, 1.174241, 12.976677], [2.3308, 4.947438, 10.969957], [4.383821, 3.439587, 11.033295], [6.378575, 1.943777, 11.036524], [8.403726, 0.376278, 11.044031], [7.871118, 3.933592, 11.050358], [6.642157, 0.149921, 9.243556], [1.065049, 1.159606, 9.243982], [8.133596, 2.164298, 9.243058], [2.586357, 3.164272, 9.244577], [9.65757, 4.203053, 9.24203], [8.402992, 0.371769, 7.441768], [2.804881, 1.407724, 7.441024], [2.326578, 4.942389, 7.51792], [4.375077, 3.435052, 7.450512], [6.371782, 1.943798, 7.452041], [2.644797, 3.227127, 5.698351], [9.619717, 4.134174, 5.736092], [6.569807, 0.203564, 5.725466], [1.034982, 1.161256, 5.498337], [8.189793, 2.117781, 5.715947], [2.065809, -0.164924, 14.856035], [7.259693, 4.874552, 14.949599], [4.812863, -0.140291, 14.667843], [4.771962, 2.541659, 14.877034], [4.819745, 4.959182, 14.950238], [3.513913, 1.116875, 16.636964], [5.966306, -1.350699, 16.692327], [3.46028, 6.221321, 16.684105], [6.016899, 3.65144, 16.756524], [6.009125, 6.157758, 16.703757], [4.76705, 2.419467, 0.062195], [4.742511, 4.948584, 0.039002], [2.20122, -0.14467, 0.057364], [7.290422, 4.93659, 0.034503], [4.772843, -0.140003, 0.061473], [6.031796, 3.674502, 1.775891], [6.036122, 6.22718, 1.840433], [3.509828, 1.129401, 1.833992], [6.002205, -1.367936, 1.840007], [3.466126, 6.191133, 1.84616], [7.289881, 4.876901, 3.565643], [4.785371, -0.105838, 3.786286], [9.794695, 5.025112, 3.581876], [4.832606, 4.945537, 3.556027], [2.157329, -0.134949, 3.582658], [3.140066, -0.40612, 12.772134], [7.7146, 5.739773, 12.798868], [4.564754, 1.605088, 12.747748], [4.058995, 5.261874, 12.76438], [6.107346, 3.690026, 12.98731], [4.858973, -0.119525, 10.97219], [6.904879, -1.625332, 11.035513], [3.849361, 7.001857, 11.034619], [5.883106, 5.430345, 11.047274], [2.805858, 1.409329, 11.04425], [4.116347, 5.209501, 9.243127], [6.126036, 3.687876, 9.243759], [3.076221, -0.365409, 9.244331], [7.644575, 5.691228, 9.242596], [4.59917, 1.673106, 9.245565], [5.874156, 5.430641, 7.440163], [7.862152, 3.936302, 7.440716], [4.853981, -0.114178, 7.516413], [6.90463, -1.621522, 7.44969], [3.845123, 7.00354, 7.45238], [7.704314, 5.75759, 5.700829], [4.559766, 1.605544, 5.73018], [4.040483, 5.260725, 5.7277], [6.090411, 3.689753, 5.499011], [3.130844, -0.411773, 5.710561]]}, "relaxed_by_dft_angstrom": {"symbols": ["Cu", "Cu", "Cu", "Cu", "Cu", "Cu", "Cu", "Cu", "Cu", "Cu", "Cu", "Cu", "Cu", "Cu", "Cu", "Cu", "Cu", "Cu", "Cu", "Cu", "Cu", "Cu", "Cu", "Cu", "Cu", "Cu", "Cu", "Cu", "Cu", "Cu", "Cu", "Cu", "Cu", "Cu", "Cu", "Cu", "Cu", "Cu", "Cu", "Cu", "Cu", "Cu", "Cu", "Cu", "Cu", "Cu", "Cu", "Cu", "Cu", "Cu", "Cu", "Cu", "Cu", "Cu", "Cu", "Ag", "Cu", "Cu", "Cu", "Cu", "Cu", "Cu", "Cu", "Cu", "Cu", "Cu", "Cu", "Cu", "Cu", "Cu", "Cu", "Cu", "Cu", "Cu", "Cu", "Cu", "Cu", "Cu", "Cu", "Cu", "Cu", "Cu", "Cu", "Cu", "Cu", "Cu", "Cu", "Cu", "Cu", "Cu", "Cu", "Cu", "Cu", "Cu", "Cu", "Cu", "Cu", "Cu", "Cu", "Cu"], "cell": [[7.587539, -2.52918, 0.0], [2.52918, 7.587539, 0.0], [0.0, 0.0, 18.470154]], "positions": [[7.243338, 2.40407, 14.923213], [2.183278, 2.398151, 14.893444], [2.262192, 4.981351, 14.712699], [9.731395, 5.047726, 14.918906], [7.345418, -0.096583, 14.948896], [8.562146, 3.67009, 16.679763], [3.477731, 3.747697, 16.678854], [6.076597, 1.140619, 16.69417], [0.901346, 1.155354, 16.746246], [8.589345, 1.178558, 16.684482], [9.784572, 4.942124, 0.031853], [7.280665, -0.100587, 0.040029], [7.309604, 2.404925, 0.035593], [2.220921, 2.446478, 0.050149], [2.228754, 4.960871, 0.028182], [0.960665, 1.14628, 1.771067], [8.570832, 1.181519, 1.843482], [8.571296, 3.661793, 1.849368], [3.471973, 3.700784, 1.834683], [6.009076, 1.132089, 1.843675], [2.235958, 2.346593, 3.558385], [2.256284, 4.952735, 3.792881], [4.737148, 2.491423, 3.571216], [7.366374, -0.110279, 3.55544], [7.216025, 2.393789, 3.59036], [8.196602, 2.113912, 12.784883], [2.659118, 3.23781, 12.771234], [9.638697, 4.132115, 12.759781], [6.573509, 0.199291, 12.760283], [1.025056, 1.174241, 12.976677], [2.3308, 4.947438, 10.969957], [4.383821, 3.439587, 11.033295], [6.378575, 1.943777, 11.036524], [8.403726, 0.376278, 11.044031], [7.871118, 3.933592, 11.050358], [6.642157, 0.149921, 9.243556], [1.065049, 1.159606, 9.243982], [8.133596, 2.164298, 9.243058], [2.586357, 3.164272, 9.244577], [9.65757, 4.203053, 9.24203], [8.402992, 0.371769, 7.441768], [2.804881, 1.407724, 7.441024], [2.326578, 4.942389, 7.51792], [4.375077, 3.435052, 7.450512], [6.371782, 1.943798, 7.452041], [2.644797, 3.227127, 5.698351], [9.619717, 4.134174, 5.736092], [6.569807, 0.203564, 5.725466], [1.034982, 1.161256, 5.498337], [8.189793, 2.117781, 5.715947], [2.065809, -0.164924, 14.856035], [7.259693, 4.874552, 14.949599], [4.812863, -0.140291, 14.667843], [4.771962, 2.541659, 14.877034], [4.819745, 4.959182, 14.950238], [3.513913, 1.116875, 16.636964], [5.966306, -1.350699, 16.692327], [3.46028, 6.221321, 16.684105], [6.016899, 3.65144, 16.756524], [6.009125, 6.157758, 16.703757], [4.76705, 2.419467, 0.062195], [4.742511, 4.948584, 0.039002], [2.20122, -0.14467, 0.057364], [7.290422, 4.93659, 0.034503], [4.772843, -0.140003, 0.061473], [6.031796, 3.674502, 1.775891], [6.036122, 6.22718, 1.840433], [3.509828, 1.129401, 1.833992], [6.002205, -1.367936, 1.840007], [3.466126, 6.191133, 1.84616], [7.289881, 4.876901, 3.565643], [4.785371, -0.105838, 3.786286], [9.794695, 5.025112, 3.581876], [4.832606, 4.945537, 3.556027], [2.157329, -0.134949, 3.582658], [3.140066, -0.40612, 12.772134], [7.7146, 5.739773, 12.798868], [4.564754, 1.605088, 12.747748], [4.058995, 5.261874, 12.76438], [6.107346, 3.690026, 12.98731], [4.858973, -0.119525, 10.97219], [6.904879, -1.625332, 11.035513], [3.849361, 7.001857, 11.034619], [5.883106, 5.430345, 11.047274], [2.805858, 1.409329, 11.04425], [4.116347, 5.209501, 9.243127], [6.126036, 3.687876, 9.243759], [3.076221, -0.365409, 9.244331], [7.644575, 5.691228, 9.242596], [4.59917, 1.673106, 9.245565], [5.874156, 5.430641, 7.440163], [7.862152, 3.936302, 7.440716], [4.853981, -0.114178, 7.516413], [6.90463, -1.621522, 7.44969], [3.845123, 7.00354, 7.45238], [7.704314, 5.75759, 5.700829], [4.559766, 1.605544, 5.73018], [4.040483, 5.260725, 5.7277], [6.090411, 3.689753, 5.499011], [3.130844, -0.411773, 5.710561]]}}, {"cell": "Σ5(100) twist boundary with one Ag", "site": "in place of one Cu, 0.0 Å from site 4, 12 neighbours at 2.58–2.62 Å and the next at 3.50", "energy_from_the_grain_eV": 0.01, "k_mesh": [4, 4, 2], "energy_eV": -664088.6762553314, "stress_GPa": [[1.1498, 0.0, -0.0], [0.0, 1.1498, -0.0], [-0.0, -0.0, -0.5523]], "total_site_moment_bohr_magnetons": 0.0, "start_made_by": "relaxation in the learned potential PET-OMat", "start_angstrom": {"symbols": ["Cu", "Cu", "Cu", "Cu", "Cu", "Cu", "Cu", "Cu", "Cu", "Cu", "Cu", "Cu", "Cu", "Cu", "Cu", "Cu", "Cu", "Cu", "Cu", "Cu", "Cu", "Cu", "Cu", "Cu", "Cu", "Cu", "Cu", "Cu", "Cu", "Cu", "Cu", "Cu", "Cu", "Cu", "Cu", "Cu", "Cu", "Cu", "Cu", "Cu", "Cu", "Cu", "Cu", "Cu", "Cu", "Cu", "Cu", "Cu", "Cu", "Cu", "Cu", "Cu", "Cu", "Cu", "Cu", "Cu", "Cu", "Cu", "Cu", "Cu", "Cu", "Cu", "Cu", "Cu", "Cu", "Cu", "Cu", "Cu", "Cu", "Cu", "Cu", "Cu", "Cu", "Cu", "Cu", "Cu", "Cu", "Cu", "Cu", "Cu", "Cu", "Cu", "Cu", "Cu", "Cu", "Cu", "Cu", "Cu", "Cu", "Cu", "Cu", "Cu", "Ag", "Cu", "Cu", "Cu", "Cu", "Cu", "Cu", "Cu"], "cell": [[7.587539, -2.52918, 0.0], [2.52918, 7.587539, 0.0], [0.0, 0.0, 18.470154]], "positions": [[7.258995, 2.408995, 14.956737], [2.287085, 2.34331, 14.956737], [2.276703, 4.948557, 14.736306], [9.85386, 5.024624, 14.956737], [7.407907, -0.095877, 14.951977], [8.619, 3.665428, 16.68064], [3.521945, 3.702506, 16.68064], [6.051014, 1.13419, 16.680754], [1.012113, 1.154788, 16.753114], [8.618191, 1.174135, 16.68064], [9.848685, 4.938428, 0.007401], [7.327846, -0.099665, 0.007424], [7.345191, 2.40382, 0.007401], [2.29226, 2.429507, 0.007401], [2.276703, 4.948557, 0.007154], [1.012113, 1.154788, 1.728973], [8.62829, 1.169304, 1.807513], [8.614169, 3.65533, 1.807513], [3.526776, 3.712605, 1.807513], [6.06158, 1.129037, 1.802501], [2.318198, 2.359567, 3.548234], [2.276703, 4.948557, 3.768319], [4.826063, 2.507074, 3.511977], [7.422759, -0.129983, 3.511977], [7.275252, 2.377883, 3.548234], [8.147226, 2.112459, 12.810744], [2.583621, 3.231542, 12.810744], [9.557324, 4.136393, 12.810744], [6.522893, 0.198599, 12.80112], [1.012113, 1.154788, 13.030668], [2.276703, 4.948557, 11.005062], [4.320287, 3.439196, 11.083716], [6.320891, 1.949743, 11.081169], [8.354881, 0.375793, 11.083716], [7.820657, 3.928738, 11.083716], [6.625561, 0.165991, 9.305177], [1.012113, 1.154788, 9.269415], [8.079827, 2.187428, 9.268394], [2.508652, 3.164142, 9.268394], [9.632293, 4.203793, 9.268394], [8.304008, 0.411877, 7.452458], [2.677277, 1.417321, 7.433533], [2.276703, 4.948557, 7.540881], [4.284203, 3.388323, 7.452458], [6.333006, 2.018803, 7.433533], [2.490568, 3.23777, 5.720694], [9.650377, 4.130164, 5.720694], [6.55109, 0.312315, 5.627776], [1.012113, 1.154788, 5.464103], [8.153455, 2.205512, 5.720694], [2.203857, -0.123728, 14.951977], [7.348988, 4.875712, 14.951977], [4.805882, -0.109802, 14.729271], [4.791957, 2.492223, 14.951977], [4.88195, 4.958939, 14.956737], [3.56189, 1.135329, 16.680754], [6.049875, -1.354934, 16.680754], [3.522754, 6.193799, 16.68064], [6.070472, 3.683967, 16.753114], [6.089931, 6.233744, 16.680754], [4.795746, 2.412162, 0.007424], [4.795754, 4.964114, 0.007401], [2.283918, -0.119939, 0.007424], [7.345199, 4.955773, 0.007424], [4.805882, -0.109802, 0.008861], [6.070472, 3.683967, 1.728973], [6.079365, 6.238897, 1.802501], [3.567043, 1.145895, 1.802501], [6.044722, -1.3655, 1.802501], [3.512655, 6.198631, 1.807513], [7.314882, 4.86086, 3.511977], [4.805882, -0.109802, 3.748575], [9.822747, 5.008367, 3.548234], [4.865693, 4.990052, 3.548234], [2.189006, -0.089622, 3.511977], [3.088872, -0.418203, 12.80112], [7.643463, 5.760726, 12.80112], [4.497481, 1.607208, 12.80112], [3.993718, 5.255475, 12.810744], [6.070472, 3.683967, 13.030668], [4.805882, -0.109802, 10.99529], [6.865428, -1.624811, 11.081169], [3.786064, 6.992142, 11.083716], [5.820054, 5.418191, 11.081169], [2.746337, 1.405206, 11.081169], [4.061118, 5.180507, 9.268394], [6.070472, 3.683967, 9.269415], [2.986204, -0.385596, 9.305177], [7.610856, 5.658059, 9.305177], [4.530089, 1.709876, 9.305177], [5.807939, 5.349131, 7.433533], [7.856742, 3.979612, 7.452458], [4.805882, -0.109802, 7.4959], [6.934488, -1.636925, 7.433533], [3.836937, 6.956057, 7.452458], [7.75718, 5.732529, 5.627776], [4.383765, 1.635406, 5.627776], [3.98749, 5.162423, 5.720694], [6.070472, 3.683967, 5.464103], [3.060675, -0.53192, 5.627776]]}, "relaxed_by_dft_angstrom": {"symbols": ["Cu", "Cu", "Cu", "Cu", "Cu", "Cu", "Cu", "Cu", "Cu", "Cu", "Cu", "Cu", "Cu", "Cu", "Cu", "Cu", "Cu", "Cu", "Cu", "Cu", "Cu", "Cu", "Cu", "Cu", "Cu", "Cu", "Cu", "Cu", "Cu", "Cu", "Cu", "Cu", "Cu", "Cu", "Cu", "Cu", "Cu", "Cu", "Cu", "Cu", "Cu", "Cu", "Cu", "Cu", "Cu", "Cu", "Cu", "Cu", "Cu", "Cu", "Cu", "Cu", "Cu", "Cu", "Cu", "Cu", "Cu", "Cu", "Cu", "Cu", "Cu", "Cu", "Cu", "Cu", "Cu", "Cu", "Cu", "Cu", "Cu", "Cu", "Cu", "Cu", "Cu", "Cu", "Cu", "Cu", "Cu", "Cu", "Cu", "Cu", "Cu", "Cu", "Cu", "Cu", "Cu", "Cu", "Cu", "Cu", "Cu", "Cu", "Cu", "Cu", "Ag", "Cu", "Cu", "Cu", "Cu", "Cu", "Cu", "Cu"], "cell": [[7.587539, -2.52918, 0.0], [2.52918, 7.587539, 0.0], [0.0, 0.0, 18.470154]], "positions": [[7.258995, 2.408995, 14.956737], [2.287085, 2.34331, 14.956737], [2.276703, 4.948557, 14.736306], [9.85386, 5.024624, 14.956737], [7.407907, -0.095877, 14.951977], [8.619, 3.665428, 16.68064], [3.521945, 3.702506, 16.68064], [6.051014, 1.13419, 16.680754], [1.012113, 1.154788, 16.753114], [8.618191, 1.174135, 16.68064], [9.848685, 4.938428, 0.007401], [7.327846, -0.099666, 0.007424], [7.345191, 2.40382, 0.007401], [2.29226, 2.429506, 0.007401], [2.276703, 4.948557, 0.007154], [1.012113, 1.154788, 1.728973], [8.62829, 1.169304, 1.807513], [8.614169, 3.655329, 1.807513], [3.526776, 3.712605, 1.807513], [6.06158, 1.129037, 1.802501], [2.318198, 2.359567, 3.548234], [2.276703, 4.948557, 3.768319], [4.826063, 2.507074, 3.511977], [7.422759, -0.129983, 3.511977], [7.275252, 2.377882, 3.548234], [8.147226, 2.112459, 12.810744], [2.583621, 3.231542, 12.810744], [9.557324, 4.136393, 12.810744], [6.522893, 0.198599, 12.80112], [1.012113, 1.154788, 13.030668], [2.276703, 4.948557, 11.005062], [4.320287, 3.439196, 11.083716], [6.320891, 1.949743, 11.081169], [8.354881, 0.375793, 11.083716], [7.820657, 3.928738, 11.083716], [6.625561, 0.165991, 9.305177], [1.012113, 1.154788, 9.269415], [8.079827, 2.187428, 9.268394], [2.508652, 3.164142, 9.268394], [9.632293, 4.203792, 9.268394], [8.304008, 0.411877, 7.452458], [2.677277, 1.417321, 7.433533], [2.276703, 4.948557, 7.540881], [4.284203, 3.388323, 7.452458], [6.333006, 2.018803, 7.433533], [2.490568, 3.23777, 5.720694], [9.650377, 4.130164, 5.720694], [6.55109, 0.312315, 5.627776], [1.012113, 1.154788, 5.464103], [8.153455, 2.205512, 5.720694], [2.203857, -0.123728, 14.951977], [7.348988, 4.875712, 14.951977], [4.805882, -0.109802, 14.729271], [4.791957, 2.492223, 14.951977], [4.88195, 4.958939, 14.956737], [3.56189, 1.135329, 16.680754], [6.049875, -1.354934, 16.680754], [3.522754, 6.193799, 16.68064], [6.070472, 3.683967, 16.753114], [6.089931, 6.233744, 16.680754], [4.795746, 2.412162, 0.007424], [4.795754, 4.964114, 0.007401], [2.283918, -0.119939, 0.007424], [7.345199, 4.955773, 0.007424], [4.805882, -0.109802, 0.008861], [6.070472, 3.683967, 1.728973], [6.079365, 6.238897, 1.802501], [3.567043, 1.145895, 1.802501], [6.044722, -1.3655, 1.802501], [3.512655, 6.19863, 1.807513], [7.314882, 4.86086, 3.511977], [4.805882, -0.109802, 3.748575], [9.822747, 5.008367, 3.548234], [4.865693, 4.990052, 3.548234], [2.189006, -0.089622, 3.511977], [3.088872, -0.418203, 12.80112], [7.643463, 5.760726, 12.80112], [4.497481, 1.607208, 12.80112], [3.993718, 5.255475, 12.810744], [6.070472, 3.683967, 13.030668], [4.805882, -0.109802, 10.99529], [6.865428, -1.624811, 11.081169], [3.786064, 6.992142, 11.083716], [5.820054, 5.418191, 11.081169], [2.746337, 1.405206, 11.081169], [4.061118, 5.180506, 9.268394], [6.070472, 3.683967, 9.269415], [2.986204, -0.385596, 9.305177], [7.610856, 5.658058, 9.305177], [4.530089, 1.709876, 9.305177], [5.807939, 5.349131, 7.433533], [7.856742, 3.979611, 7.452458], [4.805882, -0.109802, 7.4959], [6.934488, -1.636926, 7.433533], [3.836937, 6.956057, 7.452458], [7.75718, 5.732529, 5.627776], [4.383765, 1.635405, 5.627776], [3.98749, 5.162422, 5.720694], [6.070472, 3.683967, 5.464103], [3.060675, -0.53192, 5.627776]]}}], "run_times": ["r²SCAN equation of state in the DFT code (1 atoms): 16 s on 16 vCPUs (Intel Xeon).", "vibrations with the learned potential PET-OMat (108 atoms): 66 s on 16 vCPUs (Intel Xeon).", "search for sites, and vibrations, with the learned potential PET-OMat, 4 runs (88 to 108 atoms): 84 to 207 s each on 16 vCPUs (Intel Xeon).", "r²SCAN relaxation, 14 runs (88 to 108 atoms): 35 to 1,089 s each on 16 vCPUs (AMD EPYC, Intel Xeon).", "search for the boundary's structure with the learned potential PET-OMat, 3 runs (88 to 100 atoms): 44 to 54 s each on 16 vCPUs (Intel Xeon)."]}